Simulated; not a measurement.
{"series": "N atoms in place of O in amorphous In₂O₃", "what_changes": "the site, named by the metals about the O that was taken out", "about": "These values are gathered from the members' own records, and the series may have further members that aren't given here. A pair of members is compared in the methods that have both. The methods disagree on it if two put it in opposite orders, each by more than any stated margin, and it's otherwise too close to tell if one is within that margin. Signs are counted likewise. A percentage is null where the mean size is within the margin. Agreement between methods doesn't show that they're right.", "quantities": [{"quantity": "the level (+1/−1) from the conduction edge, in eV", "methods_and_checks": ["Plane-wave PAW DFT in our DFT code, in periodic amorphous cells of about 72 metal atoms that a learned potential quenched and r²SCAN relaxed. r²SCAN found the structures, and the hybrids are single points there. DD-PBE0 has 1/ε∞ of exact exchange, and HISS is a double range-separated hybrid. Each site is an O that was chosen at random, apart from its cell's others. \"HSE06, relaxed\" is no single point, but has each structure converged again in HSE06. At each charge DFT relaxed starting structures about the site. Where a first round of those gave a form of the wanted sort, with an even number of electrons, a learned potential proposed more. The lowest form of that sort was taken, which needn't be the lowest in the cell. Where hops were searched, it then settled, step by step, into any lower minimum that it reaches with its charge kept, either over less than 0.2 eV or, if that minimum is no hop away, by a way no higher than its lowest hop. The film wasn't annealed about it. At −1 it's the ion N³⁻ at the chosen O's site, or within 2.5 Å of it. At 0 that N has one hole, and at +1 it's bonded to a neighbouring O, wherever the two then lie. A lone N with two holes, or one that is bonded to several O, wasn't searched. A single hole counts as trapped if two atoms have at least 0.45 of its spin in r²SCAN, by Hirshfeld's moments. r²SCAN tends to spread a hole, and to distort the film too little about it. It may find none where a hybrid would, and the hybrids' single points may bind one too weakly. That, or a missed form, would make the correlation energy U too low. A formation energy has the Fermi level at the same method's conduction edge, counts N from ½N₂ and O from ½O₂ at rest, and has Kumagai and Oba's correction for a charge's images. A level (q/q′) is the Fermi level at which those charges' lowest forms tie. Unless they say otherwise, levels are counted from the same method's conduction edge in the perfect cell, with its atoms at rest, so a positive one is in the band. The valence edge is that cell's highest filled level, and a level under it means that the holes would rather be in the band. Two charges' forms may lie at different places, and what is calculated from both then includes the energy of that move. A site that has no such form, as one that traps nothing, has no value. At 30 sites of ten such defects in three compositions, r²SCAN's search was repeated with up to twice the starts and other random shakes. Of their 55 forms, 51 kept their energy within 0.05 eV. The other four differed by 0.3 to 0.5 eV (20 to 35% of r²SCAN's mean gap), two each way, so a search can miss a lower form. In cells four times as large, relaxed again in r²SCAN at the lower cutoff and with no new search, 55 formation energies moved by 0.13 eV, and 39 levels by 0.12 (root mean squares; both about 9% of that gap). Those of charged added O, of two holes and of two trapped electrons moved by up to 0.5. At the same structures, 16 r²SCAN levels differed in VASP by 0.04 eV, and 47 formation energies by 0.08 (root mean squares; 3 and 6% of that gap). From each method's conduction edge, 27 two-electron levels of added O, and of N, F or Cl in an O's place, lay on average 0.60 eV higher in r²SCAN than in the RPA with G₀W₀'s edge, and 0.42 higher in HSE06 (20 and 14% of G₀W₀'s gap). DD-PBE0's and HISS's differed from the RPA's by 2 and 4% of it (root mean squares). No energy or level of this defect in an amorphous film was compared with a measurement, so those and their trends with composition are unchecked. In crystals, the enthalpies of making Zn₃N₂, GaN and InN from their metals' oxides and N₂, with O₂ given off, were compared with measured ones, at 298 K and with r²SCAN's harmonic modes. HSE06's were 8% too low (0.39 eV for each N; a root mean square), which misses our bar of 0.2 eV, DD-PBE0's 8%, r²SCAN's 6% and HISS's 3%. HSE06's changes between metals were off by 22% of the measured changes, within our bar of 50%. In crystalline ZnO, the (0/−1) level's depth under the conduction edge was compared with a measured optical threshold. HSE06's was 45% too shallow (0.95 eV), which misses our bar of 0.3 eV, r²SCAN's 72%, DD-PBE0's 30% and HISS's 27%, though a threshold can overstate a level's depth. There HSE06 puts most of the neutral form's hole on N, as is observed. The level's change between oxides is unchecked. HSE06's gap of amorphous InGaZnO₄ is 21% under measured ones, and DD-PBE0's and HISS's are 8 to 9% over."], "members": [{"member": "cell 1, site 115 (In3)", "r²SCAN": 0.11, "HSE06": -0.08, "DD-PBE0": -0.35, "HISS": -0.6, "HSE06, relaxed": -0.12}, {"member": "cell 1, site 159 (In3)", "note": "One of its forms is shallow in r²SCAN.", "r²SCAN": -0.09, "HSE06": -0.18, "DD-PBE0": -0.46, "HISS": -0.6, "HSE06, relaxed": -0.21}, {"member": "cell 2, site 152 (In4)", "r²SCAN": 0.0, "HSE06": -0.13, "DD-PBE0": -0.41, "HISS": -0.59, "HSE06, relaxed": -0.15}, {"member": "cell 2, site 78 (In3)", "r²SCAN": 0.02, "HSE06": -0.21, "DD-PBE0": -0.48, "HISS": -0.68, "HSE06, relaxed": -0.24}, {"member": "cell 3, site 100 (In3)", "note": "One of its forms is shallow in r²SCAN.", "r²SCAN": -0.23, "HSE06": -0.35, "DD-PBE0": -0.62, "HISS": -0.76, "HSE06, relaxed": -0.4}, {"member": "cell 3, site 153 (In4)", "r²SCAN": 0.06, "HSE06": -0.1, "DD-PBE0": -0.37, "HISS": -0.53, "HSE06, relaxed": -0.13}, {"member": "cell 4, site 116 (In4)", "r²SCAN": -0.41, "HSE06": -0.56, "DD-PBE0": -0.83, "HISS": -1.03, "HSE06, relaxed": -0.6}, {"member": "cell 4, site 148 (In4)", "note": "Its defect led to a lower form of the cell.", "r²SCAN": -0.39, "HSE06": -0.52, "DD-PBE0": -0.8, "HISS": -0.96, "HSE06, relaxed": -0.58}, {"member": "cell 5, site 153 (In4)", "note": "Its charges' forms lie 2.1 Å apart. One of its forms is shallow in r²SCAN.", "r²SCAN": 0.29, "HSE06": 0.2, "DD-PBE0": -0.07, "HISS": -0.22, "HSE06, relaxed": 0.12}, {"member": "cell 5, site 174 (In3)", "r²SCAN": 0.25, "HSE06": 0.15, "DD-PBE0": -0.13, "HISS": -0.24}, {"member": "cell 6, site 162 (In4)", "note": "One of its forms is shallow in r²SCAN.", "r²SCAN": -0.27, "HSE06": -0.34, "DD-PBE0": -0.62, "HISS": -0.74, "HSE06, relaxed": -0.35}, {"member": "cell 6, site 78 (In4)", "r²SCAN": -0.31, "HSE06": -0.48, "DD-PBE0": -0.76, "HISS": -1.0, "HSE06, relaxed": -0.5}, {"member": "cell 7, site 129 (In4)", "r²SCAN": -0.18, "HSE06": -0.31, "DD-PBE0": -0.59, "HISS": -0.75, "HSE06, relaxed": -0.35}, {"member": "cell 7, site 91 (In4)", "r²SCAN": -0.51, "HSE06": -0.64, "DD-PBE0": -0.92, "HISS": -1.08, "HSE06, relaxed": -0.67}], "agreement": {"margin": 0.05, "all methods": {"on_each_member's_sign": {"agree": 8, "disagree": 4, "too_close_to_tell": 2}, "on_each_pair's_order": {"agree": 74, "disagree": 1, "too_close_to_tell": 16}}, "HSE06 against r²SCAN": {"on_each_member's_sign": {"agree": 10, "disagree": 2, "too_close_to_tell": 2}, "on_each_pair's_order": {"agree": 77, "disagree": 0, "too_close_to_tell": 14}, "mean_difference": -0.135, "mean_absolute_difference_as_percent_of_the_mean_size": 60.6, "mean_absolute_difference_in_changes_between_members_as_percent_of_their_mean_size": 16.6}, "DD-PBE0 against r²SCAN": {"on_each_member's_sign": {"agree": 8, "disagree": 4, "too_close_to_tell": 2}, "on_each_pair's_order": {"agree": 78, "disagree": 0, "too_close_to_tell": 13}, "mean_difference": -0.411, "mean_absolute_difference_as_percent_of_the_mean_size": 184.3, "mean_absolute_difference_in_changes_between_members_as_percent_of_their_mean_size": 15.8}, "HISS against r²SCAN": {"on_each_member's_sign": {"agree": 8, "disagree": 4, "too_close_to_tell": 2}, "on_each_pair's_order": {"agree": 75, "disagree": 1, "too_close_to_tell": 15}, "mean_difference": -0.58, "mean_absolute_difference_as_percent_of_the_mean_size": 260.3, "mean_absolute_difference_in_changes_between_members_as_percent_of_their_mean_size": 30.3}, "HSE06, relaxed against r²SCAN": {"on_each_member's_sign": {"agree": 9, "disagree": 2, "too_close_to_tell": 2}, "on_each_pair's_order": {"agree": 67, "disagree": 0, "too_close_to_tell": 11}, "mean_difference": -0.175, "mean_absolute_difference_as_percent_of_the_mean_size": 79.1, "mean_absolute_difference_in_changes_between_members_as_percent_of_their_mean_size": 17.8}}}, {"quantity": "the level (+1/0) from the conduction edge, in eV", "methods_and_checks": ["Plane-wave PAW DFT in our DFT code, in periodic amorphous cells of about 72 metal atoms that a learned potential quenched and r²SCAN relaxed. r²SCAN found the structures, and the hybrids are single points there. DD-PBE0 has 1/ε∞ of exact exchange, and HISS is a double range-separated hybrid. Each site is an O that was chosen at random, apart from its cell's others. \"HSE06, relaxed\" is no single point, but has each structure converged again in HSE06. At each charge DFT relaxed starting structures about the site. Where a first round of those gave a form of the wanted sort, with an even number of electrons, a learned potential proposed more. The lowest form of that sort was taken, which needn't be the lowest in the cell. Where hops were searched, it then settled, step by step, into any lower minimum that it reaches with its charge kept, either over less than 0.2 eV or, if that minimum is no hop away, by a way no higher than its lowest hop. The film wasn't annealed about it. At −1 it's the ion N³⁻ at the chosen O's site, or within 2.5 Å of it. At 0 that N has one hole, and at +1 it's bonded to a neighbouring O, wherever the two then lie. A lone N with two holes, or one that is bonded to several O, wasn't searched. A single hole counts as trapped if two atoms have at least 0.45 of its spin in r²SCAN, by Hirshfeld's moments. r²SCAN tends to spread a hole, and to distort the film too little about it. It may find none where a hybrid would, and the hybrids' single points may bind one too weakly. That, or a missed form, would make the correlation energy U too low. A formation energy has the Fermi level at the same method's conduction edge, counts N from ½N₂ and O from ½O₂ at rest, and has Kumagai and Oba's correction for a charge's images. A level (q/q′) is the Fermi level at which those charges' lowest forms tie. Unless they say otherwise, levels are counted from the same method's conduction edge in the perfect cell, with its atoms at rest, so a positive one is in the band. The valence edge is that cell's highest filled level, and a level under it means that the holes would rather be in the band. Two charges' forms may lie at different places, and what is calculated from both then includes the energy of that move. A site that has no such form, as one that traps nothing, has no value. At 30 sites of ten such defects in three compositions, r²SCAN's search was repeated with up to twice the starts and other random shakes. Of their 55 forms, 51 kept their energy within 0.05 eV. The other four differed by 0.3 to 0.5 eV (20 to 35% of r²SCAN's mean gap), two each way, so a search can miss a lower form. In cells four times as large, relaxed again in r²SCAN at the lower cutoff and with no new search, 55 formation energies moved by 0.13 eV, and 39 levels by 0.12 (root mean squares; both about 9% of that gap). Those of charged added O, of two holes and of two trapped electrons moved by up to 0.5. At the same structures, 16 r²SCAN levels differed in VASP by 0.04 eV, and 47 formation energies by 0.08 (root mean squares; 3 and 6% of that gap). From each method's conduction edge, 27 two-electron levels of added O, and of N, F or Cl in an O's place, lay on average 0.60 eV higher in r²SCAN than in the RPA with G₀W₀'s edge, and 0.42 higher in HSE06 (20 and 14% of G₀W₀'s gap). DD-PBE0's and HISS's differed from the RPA's by 2 and 4% of it (root mean squares). No energy or level of this defect in an amorphous film was compared with a measurement, so those and their trends with composition are unchecked. In crystals, the enthalpies of making Zn₃N₂, GaN and InN from their metals' oxides and N₂, with O₂ given off, were compared with measured ones, at 298 K and with r²SCAN's harmonic modes. HSE06's were 8% too low (0.39 eV for each N; a root mean square), which misses our bar of 0.2 eV, DD-PBE0's 8%, r²SCAN's 6% and HISS's 3%. HSE06's changes between metals were off by 22% of the measured changes, within our bar of 50%. In crystalline ZnO, the (0/−1) level's depth under the conduction edge was compared with a measured optical threshold. HSE06's was 45% too shallow (0.95 eV), which misses our bar of 0.3 eV, r²SCAN's 72%, DD-PBE0's 30% and HISS's 27%, though a threshold can overstate a level's depth. There HSE06 puts most of the neutral form's hole on N, as is observed. The level's change between oxides is unchecked. HSE06's gap of amorphous InGaZnO₄ is 21% under measured ones, and DD-PBE0's and HISS's are 8 to 9% over."], "members": [{"member": "cell 1, site 115 (In3)", "r²SCAN": 0.38, "HSE06": 0.21, "DD-PBE0": -0.06, "HISS": -0.56, "HSE06, relaxed": 0.17}, {"member": "cell 1, site 159 (In3)", "r²SCAN": -0.44, "HSE06": -0.48, "DD-PBE0": -0.76, "HISS": -1.14, "HSE06, relaxed": -0.49}, {"member": "cell 2, site 152 (In4)", "r²SCAN": 0.18, "HSE06": 0.16, "DD-PBE0": -0.12, "HISS": -0.44, "HSE06, relaxed": 0.17}, {"member": "cell 2, site 78 (In3)", "r²SCAN": -0.36, "HSE06": -0.48, "DD-PBE0": -0.76, "HISS": -1.12, "HSE06, relaxed": -0.49}, {"member": "cell 3, site 100 (In3)", "r²SCAN": -0.92, "HSE06": -1.04, "DD-PBE0": -1.31, "HISS": -1.7, "HSE06, relaxed": -1.08}, {"member": "cell 3, site 153 (In4)", "r²SCAN": 0.17, "HSE06": 0.18, "DD-PBE0": -0.1, "HISS": -0.36, "HSE06, relaxed": 0.15}, {"member": "cell 4, site 116 (In4)", "r²SCAN": -0.61, "HSE06": -0.61, "DD-PBE0": -0.89, "HISS": -1.21, "HSE06, relaxed": -0.64}, {"member": "cell 4, site 148 (In4)", "note": "Its defect led to a lower form of the cell.", "r²SCAN": -0.45, "HSE06": -0.33, "DD-PBE0": -0.61, "HISS": -0.78, "HSE06, relaxed": -0.4}, {"member": "cell 5, site 153 (In4)", "note": "Its charges' forms lie 2.3 Å apart.", "r²SCAN": 0.31, "HSE06": 0.26, "DD-PBE0": -0.02, "HISS": -0.43, "HSE06, relaxed": 0.22}, {"member": "cell 5, site 174 (In3)", "r²SCAN": 0.32, "HSE06": 0.25, "DD-PBE0": -0.03, "HISS": -0.38, "HSE06, relaxed": 0.21}, {"member": "cell 6, site 162 (In4)", "note": "One of its forms is shallow in r²SCAN.", "r²SCAN": -0.21, "HSE06": -0.02, "DD-PBE0": -0.31, "HISS": -0.46, "HSE06, relaxed": -0.03}, {"member": "cell 6, site 78 (In4)", "r²SCAN": -0.26, "HSE06": -0.32, "DD-PBE0": -0.59, "HISS": -1.01}, {"member": "cell 7, site 129 (In4)", "r²SCAN": 0.01, "HSE06": 0.08, "DD-PBE0": -0.19, "HISS": -0.39, "HSE06, relaxed": 0.04}, {"member": "cell 7, site 91 (In4)", "r²SCAN": -0.31, "HSE06": -0.25, "DD-PBE0": -0.53, "HISS": -0.8, "HSE06, relaxed": -0.25}], "agreement": {"margin": 0.05, "all methods": {"on_each_member's_sign": {"agree": 7, "disagree": 6, "too_close_to_tell": 1}, "on_each_pair's_order": {"agree": 65, "disagree": 9, "too_close_to_tell": 17}}, "HSE06 against r²SCAN": {"on_each_member's_sign": {"agree": 12, "disagree": 0, "too_close_to_tell": 2}, "on_each_pair's_order": {"agree": 78, "disagree": 1, "too_close_to_tell": 12}, "mean_difference": -0.0143, "mean_absolute_difference_as_percent_of_the_mean_size": 22.3, "mean_absolute_difference_in_changes_between_members_as_percent_of_their_mean_size": 24.9}, "DD-PBE0 against r²SCAN": {"on_each_member's_sign": {"agree": 8, "disagree": 3, "too_close_to_tell": 3}, "on_each_pair's_order": {"agree": 79, "disagree": 1, "too_close_to_tell": 11}, "mean_difference": -0.292, "mean_absolute_difference_as_percent_of_the_mean_size": 83.0, "mean_absolute_difference_in_changes_between_members_as_percent_of_their_mean_size": 24.2}, "HISS against r²SCAN": {"on_each_member's_sign": {"agree": 8, "disagree": 5, "too_close_to_tell": 1}, "on_each_pair's_order": {"agree": 66, "disagree": 9, "too_close_to_tell": 16}, "mean_difference": -0.614, "mean_absolute_difference_as_percent_of_the_mean_size": 174.2, "mean_absolute_difference_in_changes_between_members_as_percent_of_their_mean_size": 48.6}, "HSE06, relaxed against r²SCAN": {"on_each_member's_sign": {"agree": 11, "disagree": 0, "too_close_to_tell": 2}, "on_each_pair's_order": {"agree": 66, "disagree": 1, "too_close_to_tell": 11}, "mean_difference": -0.0377, "mean_absolute_difference_as_percent_of_the_mean_size": 24.2, "mean_absolute_difference_in_changes_between_members_as_percent_of_their_mean_size": 25.5}}}, {"quantity": "the level (0/−1) from the conduction edge, in eV", "methods_and_checks": ["Plane-wave PAW DFT in our DFT code, in periodic amorphous cells of about 72 metal atoms that a learned potential quenched and r²SCAN relaxed. r²SCAN found the structures, and the hybrids are single points there. DD-PBE0 has 1/ε∞ of exact exchange, and HISS is a double range-separated hybrid. Each site is an O that was chosen at random, apart from its cell's others. \"HSE06, relaxed\" is no single point, but has each structure converged again in HSE06. At each charge DFT relaxed starting structures about the site. Where a first round of those gave a form of the wanted sort, with an even number of electrons, a learned potential proposed more. The lowest form of that sort was taken, which needn't be the lowest in the cell. Where hops were searched, it then settled, step by step, into any lower minimum that it reaches with its charge kept, either over less than 0.2 eV or, if that minimum is no hop away, by a way no higher than its lowest hop. The film wasn't annealed about it. At −1 it's the ion N³⁻ at the chosen O's site, or within 2.5 Å of it. At 0 that N has one hole, and at +1 it's bonded to a neighbouring O, wherever the two then lie. A lone N with two holes, or one that is bonded to several O, wasn't searched. A single hole counts as trapped if two atoms have at least 0.45 of its spin in r²SCAN, by Hirshfeld's moments. r²SCAN tends to spread a hole, and to distort the film too little about it. It may find none where a hybrid would, and the hybrids' single points may bind one too weakly. That, or a missed form, would make the correlation energy U too low. A formation energy has the Fermi level at the same method's conduction edge, counts N from ½N₂ and O from ½O₂ at rest, and has Kumagai and Oba's correction for a charge's images. A level (q/q′) is the Fermi level at which those charges' lowest forms tie. Unless they say otherwise, levels are counted from the same method's conduction edge in the perfect cell, with its atoms at rest, so a positive one is in the band. The valence edge is that cell's highest filled level, and a level under it means that the holes would rather be in the band. Two charges' forms may lie at different places, and what is calculated from both then includes the energy of that move. A site that has no such form, as one that traps nothing, has no value. At 30 sites of ten such defects in three compositions, r²SCAN's search was repeated with up to twice the starts and other random shakes. Of their 55 forms, 51 kept their energy within 0.05 eV. The other four differed by 0.3 to 0.5 eV (20 to 35% of r²SCAN's mean gap), two each way, so a search can miss a lower form. In cells four times as large, relaxed again in r²SCAN at the lower cutoff and with no new search, 55 formation energies moved by 0.13 eV, and 39 levels by 0.12 (root mean squares; both about 9% of that gap). Those of charged added O, of two holes and of two trapped electrons moved by up to 0.5. At the same structures, 16 r²SCAN levels differed in VASP by 0.04 eV, and 47 formation energies by 0.08 (root mean squares; 3 and 6% of that gap). From each method's conduction edge, 27 two-electron levels of added O, and of N, F or Cl in an O's place, lay on average 0.60 eV higher in r²SCAN than in the RPA with G₀W₀'s edge, and 0.42 higher in HSE06 (20 and 14% of G₀W₀'s gap). DD-PBE0's and HISS's differed from the RPA's by 2 and 4% of it (root mean squares). No energy or level of this defect in an amorphous film was compared with a measurement, so those and their trends with composition are unchecked. In crystals, the enthalpies of making Zn₃N₂, GaN and InN from their metals' oxides and N₂, with O₂ given off, were compared with measured ones, at 298 K and with r²SCAN's harmonic modes. HSE06's were 8% too low (0.39 eV for each N; a root mean square), which misses our bar of 0.2 eV, DD-PBE0's 8%, r²SCAN's 6% and HISS's 3%. HSE06's changes between metals were off by 22% of the measured changes, within our bar of 50%. In crystalline ZnO, the (0/−1) level's depth under the conduction edge was compared with a measured optical threshold. HSE06's was 45% too shallow (0.95 eV), which misses our bar of 0.3 eV, r²SCAN's 72%, DD-PBE0's 30% and HISS's 27%, though a threshold can overstate a level's depth. There HSE06 puts most of the neutral form's hole on N, as is observed. The level's change between oxides is unchecked. HSE06's gap of amorphous InGaZnO₄ is 21% under measured ones, and DD-PBE0's and HISS's are 8 to 9% over."], "members": [{"member": "cell 1, site 115 (In3)", "r²SCAN": -0.16, "HSE06": -0.38, "DD-PBE0": -0.65, "HISS": -0.64, "HSE06, relaxed": -0.41}, {"member": "cell 1, site 159 (In3)", "note": "One of its forms is shallow in r²SCAN.", "r²SCAN": 0.26, "HSE06": 0.12, "DD-PBE0": -0.16, "HISS": -0.06, "HSE06, relaxed": 0.08}, {"member": "cell 2, site 152 (In4)", "r²SCAN": -0.17, "HSE06": -0.43, "DD-PBE0": -0.7, "HISS": -0.74, "HSE06, relaxed": -0.47}, {"member": "cell 2, site 78 (In3)", "r²SCAN": 0.39, "HSE06": 0.06, "DD-PBE0": -0.2, "HISS": -0.24, "HSE06, relaxed": 0.0}, {"member": "cell 3, site 100 (In3)", "note": "One of its forms is shallow in r²SCAN.", "r²SCAN": 0.45, "HSE06": 0.34, "DD-PBE0": 0.07, "HISS": 0.19, "HSE06, relaxed": 0.28}, {"member": "cell 3, site 153 (In4)", "r²SCAN": -0.06, "HSE06": -0.37, "DD-PBE0": -0.63, "HISS": -0.7, "HSE06, relaxed": -0.41}, {"member": "cell 4, site 116 (In4)", "r²SCAN": -0.2, "HSE06": -0.5, "DD-PBE0": -0.77, "HISS": -0.85, "HSE06, relaxed": -0.55}, {"member": "cell 4, site 148 (In4)", "note": "Its defect led to a lower form of the cell.", "r²SCAN": -0.33, "HSE06": -0.72, "DD-PBE0": -0.99, "HISS": -1.14, "HSE06, relaxed": -0.77}, {"member": "cell 5, site 153 (In4)", "note": "One of its forms is shallow in r²SCAN.", "r²SCAN": 0.28, "HSE06": 0.15, "DD-PBE0": -0.13, "HISS": 0.0, "HSE06, relaxed": 0.03}, {"member": "cell 5, site 174 (In3)", "r²SCAN": 0.17, "HSE06": 0.04, "DD-PBE0": -0.23, "HISS": -0.1}, {"member": "cell 6, site 162 (In4)", "r²SCAN": -0.34, "HSE06": -0.66, "DD-PBE0": -0.93, "HISS": -1.02, "HSE06, relaxed": -0.68}, {"member": "cell 6, site 78 (In4)", "r²SCAN": -0.36, "HSE06": -0.65, "DD-PBE0": -0.92, "HISS": -0.99}, {"member": "cell 7, site 129 (In4)", "r²SCAN": -0.36, "HSE06": -0.71, "DD-PBE0": -0.98, "HISS": -1.11, "HSE06, relaxed": -0.74}, {"member": "cell 7, site 91 (In4)", "r²SCAN": -0.72, "HSE06": -1.03, "DD-PBE0": -1.31, "HISS": -1.37, "HSE06, relaxed": -1.09}], "agreement": {"margin": 0.05, "all methods": {"on_each_member's_sign": {"agree": 10, "disagree": 4}, "on_each_pair's_order": {"agree": 75, "disagree": 4, "too_close_to_tell": 12}}, "HSE06 against r²SCAN": {"on_each_member's_sign": {"agree": 13, "disagree": 0, "too_close_to_tell": 1}, "on_each_pair's_order": {"agree": 77, "disagree": 2, "too_close_to_tell": 12}, "mean_difference": -0.256, "mean_absolute_difference_as_percent_of_the_mean_size": 84.5, "mean_absolute_difference_in_changes_between_members_as_percent_of_their_mean_size": 26.8}, "DD-PBE0 against r²SCAN": {"on_each_member's_sign": {"agree": 10, "disagree": 4}, "on_each_pair's_order": {"agree": 77, "disagree": 1, "too_close_to_tell": 13}, "mean_difference": -0.527, "mean_absolute_difference_as_percent_of_the_mean_size": 173.6, "mean_absolute_difference_in_changes_between_members_as_percent_of_their_mean_size": 26.1}, "HISS against r²SCAN": {"on_each_member's_sign": {"agree": 10, "disagree": 3, "too_close_to_tell": 1}, "on_each_pair's_order": {"agree": 75, "disagree": 4, "too_close_to_tell": 12}, "mean_difference": -0.544, "mean_absolute_difference_as_percent_of_the_mean_size": 179.3, "mean_absolute_difference_in_changes_between_members_as_percent_of_their_mean_size": 53.4}, "HSE06, relaxed against r²SCAN": {"on_each_member's_sign": {"agree": 10, "disagree": 0, "too_close_to_tell": 2}, "on_each_pair's_order": {"agree": 56, "disagree": 1, "too_close_to_tell": 9}, "mean_difference": -0.314, "mean_absolute_difference_as_percent_of_the_mean_size": 101.3, "mean_absolute_difference_in_changes_between_members_as_percent_of_their_mean_size": 23.9}}}, {"quantity": "the level (+1/−1) over the valence edge, in eV", "methods_and_checks": ["Plane-wave PAW DFT in our DFT code, in periodic amorphous cells of about 72 metal atoms that a learned potential quenched and r²SCAN relaxed. r²SCAN found the structures, and the hybrids are single points there. DD-PBE0 has 1/ε∞ of exact exchange, and HISS is a double range-separated hybrid. Each site is an O that was chosen at random, apart from its cell's others. \"HSE06, relaxed\" is no single point, but has each structure converged again in HSE06. At each charge DFT relaxed starting structures about the site. Where a first round of those gave a form of the wanted sort, with an even number of electrons, a learned potential proposed more. The lowest form of that sort was taken, which needn't be the lowest in the cell. Where hops were searched, it then settled, step by step, into any lower minimum that it reaches with its charge kept, either over less than 0.2 eV or, if that minimum is no hop away, by a way no higher than its lowest hop. The film wasn't annealed about it. At −1 it's the ion N³⁻ at the chosen O's site, or within 2.5 Å of it. At 0 that N has one hole, and at +1 it's bonded to a neighbouring O, wherever the two then lie. A lone N with two holes, or one that is bonded to several O, wasn't searched. A single hole counts as trapped if two atoms have at least 0.45 of its spin in r²SCAN, by Hirshfeld's moments. r²SCAN tends to spread a hole, and to distort the film too little about it. It may find none where a hybrid would, and the hybrids' single points may bind one too weakly. That, or a missed form, would make the correlation energy U too low. A formation energy has the Fermi level at the same method's conduction edge, counts N from ½N₂ and O from ½O₂ at rest, and has Kumagai and Oba's correction for a charge's images. A level (q/q′) is the Fermi level at which those charges' lowest forms tie. Unless they say otherwise, levels are counted from the same method's conduction edge in the perfect cell, with its atoms at rest, so a positive one is in the band. The valence edge is that cell's highest filled level, and a level under it means that the holes would rather be in the band. Two charges' forms may lie at different places, and what is calculated from both then includes the energy of that move. A site that has no such form, as one that traps nothing, has no value. At 30 sites of ten such defects in three compositions, r²SCAN's search was repeated with up to twice the starts and other random shakes. Of their 55 forms, 51 kept their energy within 0.05 eV. The other four differed by 0.3 to 0.5 eV (20 to 35% of r²SCAN's mean gap), two each way, so a search can miss a lower form. In cells four times as large, relaxed again in r²SCAN at the lower cutoff and with no new search, 55 formation energies moved by 0.13 eV, and 39 levels by 0.12 (root mean squares; both about 9% of that gap). Those of charged added O, of two holes and of two trapped electrons moved by up to 0.5. At the same structures, 16 r²SCAN levels differed in VASP by 0.04 eV, and 47 formation energies by 0.08 (root mean squares; 3 and 6% of that gap). From each method's conduction edge, 27 two-electron levels of added O, and of N, F or Cl in an O's place, lay on average 0.60 eV higher in r²SCAN than in the RPA with G₀W₀'s edge, and 0.42 higher in HSE06 (20 and 14% of G₀W₀'s gap). DD-PBE0's and HISS's differed from the RPA's by 2 and 4% of it (root mean squares). No energy or level of this defect in an amorphous film was compared with a measurement, so those and their trends with composition are unchecked. In crystals, the enthalpies of making Zn₃N₂, GaN and InN from their metals' oxides and N₂, with O₂ given off, were compared with measured ones, at 298 K and with r²SCAN's harmonic modes. HSE06's were 8% too low (0.39 eV for each N; a root mean square), which misses our bar of 0.2 eV, DD-PBE0's 8%, r²SCAN's 6% and HISS's 3%. HSE06's changes between metals were off by 22% of the measured changes, within our bar of 50%. In crystalline ZnO, the (0/−1) level's depth under the conduction edge was compared with a measured optical threshold. HSE06's was 45% too shallow (0.95 eV), which misses our bar of 0.3 eV, r²SCAN's 72%, DD-PBE0's 30% and HISS's 27%, though a threshold can overstate a level's depth. There HSE06 puts most of the neutral form's hole on N, as is observed. The level's change between oxides is unchecked. HSE06's gap of amorphous InGaZnO₄ is 21% under measured ones, and DD-PBE0's and HISS's are 8 to 9% over."], "members": [{"member": "cell 1, site 115 (In3)", "r²SCAN": 1.29, "HSE06": 2.05, "DD-PBE0": 2.4, "HISS": 2.48, "HSE06, relaxed": 2.1}, {"member": "cell 1, site 159 (In3)", "note": "One of its forms is shallow in r²SCAN.", "r²SCAN": 1.09, "HSE06": 1.95, "DD-PBE0": 2.29, "HISS": 2.48, "HSE06, relaxed": 2.01}, {"member": "cell 2, site 152 (In4)", "r²SCAN": 1.09, "HSE06": 1.91, "DD-PBE0": 2.25, "HISS": 2.37, "HSE06, relaxed": 1.95}, {"member": "cell 2, site 78 (In3)", "r²SCAN": 1.11, "HSE06": 1.83, "DD-PBE0": 2.18, "HISS": 2.28, "HSE06, relaxed": 1.86}, {"member": "cell 3, site 100 (In3)", "note": "One of its forms is shallow in r²SCAN.", "r²SCAN": 0.72, "HSE06": 1.57, "DD-PBE0": 1.91, "HISS": 2.1, "HSE06, relaxed": 1.61}, {"member": "cell 3, site 153 (In4)", "r²SCAN": 1.01, "HSE06": 1.82, "DD-PBE0": 2.17, "HISS": 2.32, "HSE06, relaxed": 1.88}, {"member": "cell 4, site 116 (In4)", "r²SCAN": 0.59, "HSE06": 1.37, "DD-PBE0": 1.71, "HISS": 1.81, "HSE06, relaxed": 1.45}, {"member": "cell 4, site 148 (In4)", "note": "Its defect led to a lower form of the cell.", "r²SCAN": 0.75, "HSE06": 1.58, "DD-PBE0": 1.92, "HISS": 2.08, "HSE06, relaxed": 1.55}, {"member": "cell 5, site 153 (In4)", "note": "Its charges' forms lie 2.1 Å apart. One of its forms is shallow in r²SCAN.", "r²SCAN": 1.39, "HSE06": 2.19, "DD-PBE0": 2.53, "HISS": 2.67, "HSE06, relaxed": 2.18}, {"member": "cell 5, site 174 (In3)", "r²SCAN": 1.34, "HSE06": 2.13, "DD-PBE0": 2.48, "HISS": 2.65}, {"member": "cell 6, site 162 (In4)", "note": "One of its forms is shallow in r²SCAN.", "r²SCAN": 0.64, "HSE06": 1.54, "DD-PBE0": 1.88, "HISS": 2.09, "HSE06, relaxed": 1.6}, {"member": "cell 6, site 78 (In4)", "r²SCAN": 0.61, "HSE06": 1.39, "DD-PBE0": 1.74, "HISS": 1.83, "HSE06, relaxed": 1.45}, {"member": "cell 7, site 129 (In4)", "r²SCAN": 0.88, "HSE06": 1.73, "DD-PBE0": 2.08, "HISS": 2.25, "HSE06, relaxed": 1.79}, {"member": "cell 7, site 91 (In4)", "r²SCAN": 0.54, "HSE06": 1.4, "DD-PBE0": 1.75, "HISS": 1.92, "HSE06, relaxed": 1.47}], "agreement": {"margin": 0.05, "all methods": {"on_each_member's_sign": {"agree": 14, "disagree": 0}, "on_each_pair's_order": {"agree": 74, "disagree": 1, "too_close_to_tell": 16}}, "HSE06 against r²SCAN": {"on_each_member's_sign": {"agree": 14, "disagree": 0}, "on_each_pair's_order": {"agree": 77, "disagree": 0, "too_close_to_tell": 14}, "mean_difference": 0.815, "mean_absolute_difference_as_percent_of_the_mean_size": 87.4, "mean_absolute_difference_in_changes_between_members_as_percent_of_their_mean_size": 15.9}, "DD-PBE0 against r²SCAN": {"on_each_member's_sign": {"agree": 14, "disagree": 0}, "on_each_pair's_order": {"agree": 77, "disagree": 0, "too_close_to_tell": 14}, "mean_difference": 1.16, "mean_absolute_difference_as_percent_of_the_mean_size": 124.4, "mean_absolute_difference_in_changes_between_members_as_percent_of_their_mean_size": 15.3}, "HISS against r²SCAN": {"on_each_member's_sign": {"agree": 14, "disagree": 0}, "on_each_pair's_order": {"agree": 74, "disagree": 1, "too_close_to_tell": 16}, "mean_difference": 1.31, "mean_absolute_difference_as_percent_of_the_mean_size": 140.1, "mean_absolute_difference_in_changes_between_members_as_percent_of_their_mean_size": 28.4}, "HSE06, relaxed against r²SCAN": {"on_each_member's_sign": {"agree": 13, "disagree": 0}, "on_each_pair's_order": {"agree": 66, "disagree": 0, "too_close_to_tell": 12}, "mean_difference": 0.861, "mean_absolute_difference_as_percent_of_the_mean_size": 95.6, "mean_absolute_difference_in_changes_between_members_as_percent_of_their_mean_size": 22.0}}}, {"quantity": "the level (+1/0) over the valence edge, in eV", "methods_and_checks": ["Plane-wave PAW DFT in our DFT code, in periodic amorphous cells of about 72 metal atoms that a learned potential quenched and r²SCAN relaxed. r²SCAN found the structures, and the hybrids are single points there. DD-PBE0 has 1/ε∞ of exact exchange, and HISS is a double range-separated hybrid. Each site is an O that was chosen at random, apart from its cell's others. \"HSE06, relaxed\" is no single point, but has each structure converged again in HSE06. At each charge DFT relaxed starting structures about the site. Where a first round of those gave a form of the wanted sort, with an even number of electrons, a learned potential proposed more. The lowest form of that sort was taken, which needn't be the lowest in the cell. Where hops were searched, it then settled, step by step, into any lower minimum that it reaches with its charge kept, either over less than 0.2 eV or, if that minimum is no hop away, by a way no higher than its lowest hop. The film wasn't annealed about it. At −1 it's the ion N³⁻ at the chosen O's site, or within 2.5 Å of it. At 0 that N has one hole, and at +1 it's bonded to a neighbouring O, wherever the two then lie. A lone N with two holes, or one that is bonded to several O, wasn't searched. A single hole counts as trapped if two atoms have at least 0.45 of its spin in r²SCAN, by Hirshfeld's moments. r²SCAN tends to spread a hole, and to distort the film too little about it. It may find none where a hybrid would, and the hybrids' single points may bind one too weakly. That, or a missed form, would make the correlation energy U too low. A formation energy has the Fermi level at the same method's conduction edge, counts N from ½N₂ and O from ½O₂ at rest, and has Kumagai and Oba's correction for a charge's images. A level (q/q′) is the Fermi level at which those charges' lowest forms tie. Unless they say otherwise, levels are counted from the same method's conduction edge in the perfect cell, with its atoms at rest, so a positive one is in the band. The valence edge is that cell's highest filled level, and a level under it means that the holes would rather be in the band. Two charges' forms may lie at different places, and what is calculated from both then includes the energy of that move. A site that has no such form, as one that traps nothing, has no value. At 30 sites of ten such defects in three compositions, r²SCAN's search was repeated with up to twice the starts and other random shakes. Of their 55 forms, 51 kept their energy within 0.05 eV. The other four differed by 0.3 to 0.5 eV (20 to 35% of r²SCAN's mean gap), two each way, so a search can miss a lower form. In cells four times as large, relaxed again in r²SCAN at the lower cutoff and with no new search, 55 formation energies moved by 0.13 eV, and 39 levels by 0.12 (root mean squares; both about 9% of that gap). Those of charged added O, of two holes and of two trapped electrons moved by up to 0.5. At the same structures, 16 r²SCAN levels differed in VASP by 0.04 eV, and 47 formation energies by 0.08 (root mean squares; 3 and 6% of that gap). From each method's conduction edge, 27 two-electron levels of added O, and of N, F or Cl in an O's place, lay on average 0.60 eV higher in r²SCAN than in the RPA with G₀W₀'s edge, and 0.42 higher in HSE06 (20 and 14% of G₀W₀'s gap). DD-PBE0's and HISS's differed from the RPA's by 2 and 4% of it (root mean squares). No energy or level of this defect in an amorphous film was compared with a measurement, so those and their trends with composition are unchecked. In crystals, the enthalpies of making Zn₃N₂, GaN and InN from their metals' oxides and N₂, with O₂ given off, were compared with measured ones, at 298 K and with r²SCAN's harmonic modes. HSE06's were 8% too low (0.39 eV for each N; a root mean square), which misses our bar of 0.2 eV, DD-PBE0's 8%, r²SCAN's 6% and HISS's 3%. HSE06's changes between metals were off by 22% of the measured changes, within our bar of 50%. In crystalline ZnO, the (0/−1) level's depth under the conduction edge was compared with a measured optical threshold. HSE06's was 45% too shallow (0.95 eV), which misses our bar of 0.3 eV, r²SCAN's 72%, DD-PBE0's 30% and HISS's 27%, though a threshold can overstate a level's depth. There HSE06 puts most of the neutral form's hole on N, as is observed. The level's change between oxides is unchecked. HSE06's gap of amorphous InGaZnO₄ is 21% under measured ones, and DD-PBE0's and HISS's are 8 to 9% over."], "members": [{"member": "cell 1, site 115 (In3)", "r²SCAN": 1.56, "HSE06": 2.34, "DD-PBE0": 2.69, "HISS": 2.51, "HSE06, relaxed": 2.39}, {"member": "cell 1, site 159 (In3)", "r²SCAN": 0.74, "HSE06": 1.65, "DD-PBE0": 1.99, "HISS": 1.93, "HSE06, relaxed": 1.73}, {"member": "cell 2, site 152 (In4)", "r²SCAN": 1.27, "HSE06": 2.2, "DD-PBE0": 2.54, "HISS": 2.52, "HSE06, relaxed": 2.27}, {"member": "cell 2, site 78 (In3)", "r²SCAN": 0.73, "HSE06": 1.56, "DD-PBE0": 1.9, "HISS": 1.85, "HSE06, relaxed": 1.61}, {"member": "cell 3, site 100 (In3)", "r²SCAN": 0.03, "HSE06": 0.88, "DD-PBE0": 1.22, "HISS": 1.15, "HSE06, relaxed": 0.94}, {"member": "cell 3, site 153 (In4)", "r²SCAN": 1.12, "HSE06": 2.09, "DD-PBE0": 2.43, "HISS": 2.5, "HSE06, relaxed": 2.16}, {"member": "cell 4, site 116 (In4)", "r²SCAN": 0.38, "HSE06": 1.31, "DD-PBE0": 1.65, "HISS": 1.63, "HSE06, relaxed": 1.4}, {"member": "cell 4, site 148 (In4)", "note": "Its defect led to a lower form of the cell.", "r²SCAN": 0.69, "HSE06": 1.77, "DD-PBE0": 2.11, "HISS": 2.25, "HSE06, relaxed": 1.74}, {"member": "cell 5, site 153 (In4)", "note": "Its charges' forms lie 2.3 Å apart.", "r²SCAN": 1.4, "HSE06": 2.25, "DD-PBE0": 2.59, "HISS": 2.45, "HSE06, relaxed": 2.28}, {"member": "cell 5, site 174 (In3)", "r²SCAN": 1.41, "HSE06": 2.24, "DD-PBE0": 2.58, "HISS": 2.5, "HSE06, relaxed": 2.28}, {"member": "cell 6, site 162 (In4)", "note": "One of its forms is shallow in r²SCAN.", "r²SCAN": 0.71, "HSE06": 1.86, "DD-PBE0": 2.19, "HISS": 2.37, "HSE06, relaxed": 1.92}, {"member": "cell 6, site 78 (In4)", "r²SCAN": 0.65, "HSE06": 1.56, "DD-PBE0": 1.9, "HISS": 1.82}, {"member": "cell 7, site 129 (In4)", "r²SCAN": 1.06, "HSE06": 2.12, "DD-PBE0": 2.47, "HISS": 2.61, "HSE06, relaxed": 2.19}, {"member": "cell 7, site 91 (In4)", "r²SCAN": 0.75, "HSE06": 1.79, "DD-PBE0": 2.13, "HISS": 2.2, "HSE06, relaxed": 1.89}], "agreement": {"margin": 0.05, "all methods": {"on_each_member's_sign": {"agree": 13, "disagree": 0, "too_close_to_tell": 1}, "on_each_pair's_order": {"agree": 65, "disagree": 6, "too_close_to_tell": 20}}, "HSE06 against r²SCAN": {"on_each_member's_sign": {"agree": 13, "disagree": 0, "too_close_to_tell": 1}, "on_each_pair's_order": {"agree": 75, "disagree": 0, "too_close_to_tell": 16}, "mean_difference": 0.937, "mean_absolute_difference_as_percent_of_the_mean_size": 105.0, "mean_absolute_difference_in_changes_between_members_as_percent_of_their_mean_size": 25.8}, "DD-PBE0 against r²SCAN": {"on_each_member's_sign": {"agree": 13, "disagree": 0, "too_close_to_tell": 1}, "on_each_pair's_order": {"agree": 75, "disagree": 0, "too_close_to_tell": 16}, "mean_difference": 1.28, "mean_absolute_difference_as_percent_of_the_mean_size": 143.1, "mean_absolute_difference_in_changes_between_members_as_percent_of_their_mean_size": 25.4}, "HISS against r²SCAN": {"on_each_member's_sign": {"agree": 13, "disagree": 0, "too_close_to_tell": 1}, "on_each_pair's_order": {"agree": 65, "disagree": 6, "too_close_to_tell": 20}, "mean_difference": 1.27, "mean_absolute_difference_as_percent_of_the_mean_size": 142.3, "mean_absolute_difference_in_changes_between_members_as_percent_of_their_mean_size": 50.8}, "HSE06, relaxed against r²SCAN": {"on_each_member's_sign": {"agree": 12, "disagree": 0, "too_close_to_tell": 1}, "on_each_pair's_order": {"agree": 65, "disagree": 0, "too_close_to_tell": 13}, "mean_difference": 0.996, "mean_absolute_difference_as_percent_of_the_mean_size": 109.3, "mean_absolute_difference_in_changes_between_members_as_percent_of_their_mean_size": 27.2}}}, {"quantity": "the level (0/−1) over the valence edge, in eV", "methods_and_checks": ["Plane-wave PAW DFT in our DFT code, in periodic amorphous cells of about 72 metal atoms that a learned potential quenched and r²SCAN relaxed. r²SCAN found the structures, and the hybrids are single points there. DD-PBE0 has 1/ε∞ of exact exchange, and HISS is a double range-separated hybrid. Each site is an O that was chosen at random, apart from its cell's others. \"HSE06, relaxed\" is no single point, but has each structure converged again in HSE06. At each charge DFT relaxed starting structures about the site. Where a first round of those gave a form of the wanted sort, with an even number of electrons, a learned potential proposed more. The lowest form of that sort was taken, which needn't be the lowest in the cell. Where hops were searched, it then settled, step by step, into any lower minimum that it reaches with its charge kept, either over less than 0.2 eV or, if that minimum is no hop away, by a way no higher than its lowest hop. The film wasn't annealed about it. At −1 it's the ion N³⁻ at the chosen O's site, or within 2.5 Å of it. At 0 that N has one hole, and at +1 it's bonded to a neighbouring O, wherever the two then lie. A lone N with two holes, or one that is bonded to several O, wasn't searched. A single hole counts as trapped if two atoms have at least 0.45 of its spin in r²SCAN, by Hirshfeld's moments. r²SCAN tends to spread a hole, and to distort the film too little about it. It may find none where a hybrid would, and the hybrids' single points may bind one too weakly. That, or a missed form, would make the correlation energy U too low. A formation energy has the Fermi level at the same method's conduction edge, counts N from ½N₂ and O from ½O₂ at rest, and has Kumagai and Oba's correction for a charge's images. A level (q/q′) is the Fermi level at which those charges' lowest forms tie. Unless they say otherwise, levels are counted from the same method's conduction edge in the perfect cell, with its atoms at rest, so a positive one is in the band. The valence edge is that cell's highest filled level, and a level under it means that the holes would rather be in the band. Two charges' forms may lie at different places, and what is calculated from both then includes the energy of that move. A site that has no such form, as one that traps nothing, has no value. At 30 sites of ten such defects in three compositions, r²SCAN's search was repeated with up to twice the starts and other random shakes. Of their 55 forms, 51 kept their energy within 0.05 eV. The other four differed by 0.3 to 0.5 eV (20 to 35% of r²SCAN's mean gap), two each way, so a search can miss a lower form. In cells four times as large, relaxed again in r²SCAN at the lower cutoff and with no new search, 55 formation energies moved by 0.13 eV, and 39 levels by 0.12 (root mean squares; both about 9% of that gap). Those of charged added O, of two holes and of two trapped electrons moved by up to 0.5. At the same structures, 16 r²SCAN levels differed in VASP by 0.04 eV, and 47 formation energies by 0.08 (root mean squares; 3 and 6% of that gap). From each method's conduction edge, 27 two-electron levels of added O, and of N, F or Cl in an O's place, lay on average 0.60 eV higher in r²SCAN than in the RPA with G₀W₀'s edge, and 0.42 higher in HSE06 (20 and 14% of G₀W₀'s gap). DD-PBE0's and HISS's differed from the RPA's by 2 and 4% of it (root mean squares). No energy or level of this defect in an amorphous film was compared with a measurement, so those and their trends with composition are unchecked. In crystals, the enthalpies of making Zn₃N₂, GaN and InN from their metals' oxides and N₂, with O₂ given off, were compared with measured ones, at 298 K and with r²SCAN's harmonic modes. HSE06's were 8% too low (0.39 eV for each N; a root mean square), which misses our bar of 0.2 eV, DD-PBE0's 8%, r²SCAN's 6% and HISS's 3%. HSE06's changes between metals were off by 22% of the measured changes, within our bar of 50%. In crystalline ZnO, the (0/−1) level's depth under the conduction edge was compared with a measured optical threshold. HSE06's was 45% too shallow (0.95 eV), which misses our bar of 0.3 eV, r²SCAN's 72%, DD-PBE0's 30% and HISS's 27%, though a threshold can overstate a level's depth. There HSE06 puts most of the neutral form's hole on N, as is observed. The level's change between oxides is unchecked. HSE06's gap of amorphous InGaZnO₄ is 21% under measured ones, and DD-PBE0's and HISS's are 8 to 9% over."], "members": [{"member": "cell 1, site 115 (In3)", "r²SCAN": 1.02, "HSE06": 1.76, "DD-PBE0": 2.1, "HISS": 2.44, "HSE06, relaxed": 1.81}, {"member": "cell 1, site 159 (In3)", "note": "One of its forms is shallow in r²SCAN.", "r²SCAN": 1.44, "HSE06": 2.25, "DD-PBE0": 2.6, "HISS": 3.02, "HSE06, relaxed": 2.3}, {"member": "cell 2, site 152 (In4)", "r²SCAN": 0.92, "HSE06": 1.61, "DD-PBE0": 1.96, "HISS": 2.22, "HSE06, relaxed": 1.63}, {"member": "cell 2, site 78 (In3)", "r²SCAN": 1.48, "HSE06": 2.1, "DD-PBE0": 2.46, "HISS": 2.72, "HSE06, relaxed": 2.1}, {"member": "cell 3, site 100 (In3)", "note": "One of its forms is shallow in r²SCAN.", "r²SCAN": 1.4, "HSE06": 2.26, "DD-PBE0": 2.6, "HISS": 3.05, "HSE06, relaxed": 2.29}, {"member": "cell 3, site 153 (In4)", "r²SCAN": 0.89, "HSE06": 1.55, "DD-PBE0": 1.9, "HISS": 2.15, "HSE06, relaxed": 1.6}, {"member": "cell 4, site 116 (In4)", "r²SCAN": 0.79, "HSE06": 1.42, "DD-PBE0": 1.77, "HISS": 1.99, "HSE06, relaxed": 1.49}, {"member": "cell 4, site 148 (In4)", "note": "Its defect led to a lower form of the cell.", "r²SCAN": 0.81, "HSE06": 1.38, "DD-PBE0": 1.73, "HISS": 1.9, "HSE06, relaxed": 1.37}, {"member": "cell 5, site 153 (In4)", "note": "One of its forms is shallow in r²SCAN.", "r²SCAN": 1.37, "HSE06": 2.13, "DD-PBE0": 2.48, "HISS": 2.88, "HSE06, relaxed": 2.09}, {"member": "cell 5, site 174 (In3)", "r²SCAN": 1.26, "HSE06": 2.03, "DD-PBE0": 2.37, "HISS": 2.79}, {"member": "cell 6, site 162 (In4)", "r²SCAN": 0.58, "HSE06": 1.22, "DD-PBE0": 1.57, "HISS": 1.81, "HSE06, relaxed": 1.27}, {"member": "cell 6, site 78 (In4)", "r²SCAN": 0.56, "HSE06": 1.23, "DD-PBE0": 1.58, "HISS": 1.84}, {"member": "cell 7, site 129 (In4)", "r²SCAN": 0.69, "HSE06": 1.34, "DD-PBE0": 1.69, "HISS": 1.89, "HSE06, relaxed": 1.4}, {"member": "cell 7, site 91 (In4)", "r²SCAN": 0.33, "HSE06": 1.01, "DD-PBE0": 1.36, "HISS": 1.64, "HSE06, relaxed": 1.05}], "agreement": {"margin": 0.05, "all methods": {"on_each_member's_sign": {"agree": 14, "disagree": 0}, "on_each_pair's_order": {"agree": 80, "disagree": 3, "too_close_to_tell": 8}}, "HSE06 against r²SCAN": {"on_each_member's_sign": {"agree": 14, "disagree": 0}, "on_each_pair's_order": {"agree": 82, "disagree": 1, "too_close_to_tell": 8}, "mean_difference": 0.696, "mean_absolute_difference_as_percent_of_the_mean_size": 72.0, "mean_absolute_difference_in_changes_between_members_as_percent_of_their_mean_size": 21.4}, "DD-PBE0 against r²SCAN": {"on_each_member's_sign": {"agree": 14, "disagree": 0}, "on_each_pair's_order": {"agree": 82, "disagree": 1, "too_close_to_tell": 8}, "mean_difference": 1.05, "mean_absolute_difference_as_percent_of_the_mean_size": 108.1, "mean_absolute_difference_in_changes_between_members_as_percent_of_their_mean_size": 20.4}, "HISS against r²SCAN": {"on_each_member's_sign": {"agree": 14, "disagree": 0}, "on_each_pair's_order": {"agree": 80, "disagree": 3, "too_close_to_tell": 8}, "mean_difference": 1.34, "mean_absolute_difference_as_percent_of_the_mean_size": 138.8, "mean_absolute_difference_in_changes_between_members_as_percent_of_their_mean_size": 43.9}, "HSE06, relaxed against r²SCAN": {"on_each_member's_sign": {"agree": 12, "disagree": 0}, "on_each_pair's_order": {"agree": 58, "disagree": 1, "too_close_to_tell": 7}, "mean_difference": 0.723, "mean_absolute_difference_as_percent_of_the_mean_size": 74.1, "mean_absolute_difference_in_changes_between_members_as_percent_of_their_mean_size": 22.9}}}, {"quantity": "the correlation energy U, which is the second electron's level less the first's, in eV", "methods_and_checks": ["Plane-wave PAW DFT in our DFT code, in periodic amorphous cells of about 72 metal atoms that a learned potential quenched and r²SCAN relaxed. r²SCAN found the structures, and the hybrids are single points there. DD-PBE0 has 1/ε∞ of exact exchange, and HISS is a double range-separated hybrid. Each site is an O that was chosen at random, apart from its cell's others. \"HSE06, relaxed\" is no single point, but has each structure converged again in HSE06. At each charge DFT relaxed starting structures about the site. Where a first round of those gave a form of the wanted sort, with an even number of electrons, a learned potential proposed more. The lowest form of that sort was taken, which needn't be the lowest in the cell. Where hops were searched, it then settled, step by step, into any lower minimum that it reaches with its charge kept, either over less than 0.2 eV or, if that minimum is no hop away, by a way no higher than its lowest hop. The film wasn't annealed about it. At −1 it's the ion N³⁻ at the chosen O's site, or within 2.5 Å of it. At 0 that N has one hole, and at +1 it's bonded to a neighbouring O, wherever the two then lie. A lone N with two holes, or one that is bonded to several O, wasn't searched. A single hole counts as trapped if two atoms have at least 0.45 of its spin in r²SCAN, by Hirshfeld's moments. r²SCAN tends to spread a hole, and to distort the film too little about it. It may find none where a hybrid would, and the hybrids' single points may bind one too weakly. That, or a missed form, would make the correlation energy U too low. A formation energy has the Fermi level at the same method's conduction edge, counts N from ½N₂ and O from ½O₂ at rest, and has Kumagai and Oba's correction for a charge's images. A level (q/q′) is the Fermi level at which those charges' lowest forms tie. Unless they say otherwise, levels are counted from the same method's conduction edge in the perfect cell, with its atoms at rest, so a positive one is in the band. The valence edge is that cell's highest filled level, and a level under it means that the holes would rather be in the band. Two charges' forms may lie at different places, and what is calculated from both then includes the energy of that move. A site that has no such form, as one that traps nothing, has no value. At 30 sites of ten such defects in three compositions, r²SCAN's search was repeated with up to twice the starts and other random shakes. Of their 55 forms, 51 kept their energy within 0.05 eV. The other four differed by 0.3 to 0.5 eV (20 to 35% of r²SCAN's mean gap), two each way, so a search can miss a lower form. In cells four times as large, relaxed again in r²SCAN at the lower cutoff and with no new search, 55 formation energies moved by 0.13 eV, and 39 levels by 0.12 (root mean squares; both about 9% of that gap). Those of charged added O, of two holes and of two trapped electrons moved by up to 0.5. At the same structures, 16 r²SCAN levels differed in VASP by 0.04 eV, and 47 formation energies by 0.08 (root mean squares; 3 and 6% of that gap). From each method's conduction edge, 27 two-electron levels of added O, and of N, F or Cl in an O's place, lay on average 0.60 eV higher in r²SCAN than in the RPA with G₀W₀'s edge, and 0.42 higher in HSE06 (20 and 14% of G₀W₀'s gap). DD-PBE0's and HISS's differed from the RPA's by 2 and 4% of it (root mean squares). No energy or level of this defect in an amorphous film was compared with a measurement, so those and their trends with composition are unchecked. In crystals, the enthalpies of making Zn₃N₂, GaN and InN from their metals' oxides and N₂, with O₂ given off, were compared with measured ones, at 298 K and with r²SCAN's harmonic modes. HSE06's were 8% too low (0.39 eV for each N; a root mean square), which misses our bar of 0.2 eV, DD-PBE0's 8%, r²SCAN's 6% and HISS's 3%. HSE06's changes between metals were off by 22% of the measured changes, within our bar of 50%. In crystalline ZnO, the (0/−1) level's depth under the conduction edge was compared with a measured optical threshold. HSE06's was 45% too shallow (0.95 eV), which misses our bar of 0.3 eV, r²SCAN's 72%, DD-PBE0's 30% and HISS's 27%, though a threshold can overstate a level's depth. There HSE06 puts most of the neutral form's hole on N, as is observed. The level's change between oxides is unchecked. HSE06's gap of amorphous InGaZnO₄ is 21% under measured ones, and DD-PBE0's and HISS's are 8 to 9% over."], "members": [{"member": "cell 1, site 115 (In3)", "r²SCAN": -0.55, "HSE06": -0.58, "DD-PBE0": -0.59, "HISS": -0.07, "HSE06, relaxed": -0.58}, {"member": "cell 1, site 159 (In3)", "note": "One of its forms is shallow in r²SCAN.", "r²SCAN": 0.71, "HSE06": 0.6, "DD-PBE0": 0.61, "HISS": 1.08, "HSE06, relaxed": 0.57}, {"member": "cell 2, site 152 (In4)", "r²SCAN": -0.35, "HSE06": -0.59, "DD-PBE0": -0.58, "HISS": -0.3, "HSE06, relaxed": -0.64}, {"member": "cell 2, site 78 (In3)", "r²SCAN": 0.75, "HSE06": 0.54, "DD-PBE0": 0.56, "HISS": 0.87, "HSE06, relaxed": 0.49}, {"member": "cell 3, site 100 (In3)", "note": "One of its forms is shallow in r²SCAN.", "r²SCAN": 1.36, "HSE06": 1.37, "DD-PBE0": 1.38, "HISS": 1.9, "HSE06, relaxed": 1.35}, {"member": "cell 3, site 153 (In4)", "r²SCAN": -0.23, "HSE06": -0.54, "DD-PBE0": -0.53, "HISS": -0.34, "HSE06, relaxed": -0.56}, {"member": "cell 4, site 116 (In4)", "r²SCAN": 0.41, "HSE06": 0.11, "DD-PBE0": 0.12, "HISS": 0.36, "HSE06, relaxed": 0.09}, {"member": "cell 4, site 148 (In4)", "note": "Its defect led to a lower form of the cell.", "r²SCAN": 0.12, "HSE06": -0.39, "DD-PBE0": -0.38, "HISS": -0.36, "HSE06, relaxed": -0.37}, {"member": "cell 5, site 153 (In4)", "note": "Its charges' forms lie up to 2.3 Å apart. One of its forms is shallow in r²SCAN.", "r²SCAN": -0.03, "HSE06": -0.11, "DD-PBE0": -0.11, "HISS": 0.44, "HSE06, relaxed": -0.19}, {"member": "cell 5, site 174 (In3)", "r²SCAN": -0.15, "HSE06": -0.21, "DD-PBE0": -0.21, "HISS": 0.28}, {"member": "cell 6, site 162 (In4)", "note": "One of its forms is shallow in r²SCAN.", "r²SCAN": -0.13, "HSE06": -0.64, "DD-PBE0": -0.63, "HISS": -0.56, "HSE06, relaxed": -0.65}, {"member": "cell 6, site 78 (In4)", "r²SCAN": -0.09, "HSE06": -0.33, "DD-PBE0": -0.32, "HISS": 0.02}, {"member": "cell 7, site 129 (In4)", "r²SCAN": -0.37, "HSE06": -0.78, "DD-PBE0": -0.79, "HISS": -0.72, "HSE06, relaxed": -0.78}, {"member": "cell 7, site 91 (In4)", "r²SCAN": -0.42, "HSE06": -0.78, "DD-PBE0": -0.77, "HISS": -0.57, "HSE06, relaxed": -0.84}], "agreement": {"margin": 0.05, "all methods": {"on_each_member's_sign": {"agree": 10, "disagree": 3, "too_close_to_tell": 1}, "on_each_pair's_order": {"agree": 69, "disagree": 15, "too_close_to_tell": 7}}, "HSE06 against r²SCAN": {"on_each_member's_sign": {"agree": 12, "disagree": 1, "too_close_to_tell": 1}, "on_each_pair's_order": {"agree": 74, "disagree": 8, "too_close_to_tell": 9}, "mean_difference": -0.24, "mean_absolute_difference_as_percent_of_the_mean_size": 59.6, "mean_absolute_difference_in_changes_between_members_as_percent_of_their_mean_size": 33.6}, "DD-PBE0 against r²SCAN": {"on_each_member's_sign": {"agree": 12, "disagree": 1, "too_close_to_tell": 1}, "on_each_pair's_order": {"agree": 75, "disagree": 7, "too_close_to_tell": 9}, "mean_difference": -0.234, "mean_absolute_difference_as_percent_of_the_mean_size": 58.4, "mean_absolute_difference_in_changes_between_members_as_percent_of_their_mean_size": 33.2}, "HISS against r²SCAN": {"on_each_member's_sign": {"agree": 10, "disagree": 2, "too_close_to_tell": 2}, "on_each_pair's_order": {"agree": 69, "disagree": 14, "too_close_to_tell": 8}, "mean_difference": 0.0714, "mean_absolute_difference_as_percent_of_the_mean_size": 73.0, "mean_absolute_difference_in_changes_between_members_as_percent_of_their_mean_size": 68.6}, "HSE06, relaxed against r²SCAN": {"on_each_member's_sign": {"agree": 10, "disagree": 1, "too_close_to_tell": 1}, "on_each_pair's_order": {"agree": 55, "disagree": 6, "too_close_to_tell": 5}, "mean_difference": -0.282, "mean_absolute_difference_as_percent_of_the_mean_size": 62.2, "mean_absolute_difference_in_changes_between_members_as_percent_of_their_mean_size": 30.0}}}, {"quantity": "the formation energy at charge +1, in eV", "methods_and_checks": ["Plane-wave PAW DFT in our DFT code, in periodic amorphous cells of about 72 metal atoms that a learned potential quenched and r²SCAN relaxed. r²SCAN found the structures, and the hybrids are single points there. DD-PBE0 has 1/ε∞ of exact exchange, and HISS is a double range-separated hybrid. Each site is an O that was chosen at random, apart from its cell's others. \"HSE06, relaxed\" is no single point, but has each structure converged again in HSE06. At each charge DFT relaxed starting structures about the site. Where a first round of those gave a form of the wanted sort, with an even number of electrons, a learned potential proposed more. The lowest form of that sort was taken, which needn't be the lowest in the cell. Where hops were searched, it then settled, step by step, into any lower minimum that it reaches with its charge kept, either over less than 0.2 eV or, if that minimum is no hop away, by a way no higher than its lowest hop. The film wasn't annealed about it. At −1 it's the ion N³⁻ at the chosen O's site, or within 2.5 Å of it. At 0 that N has one hole, and at +1 it's bonded to a neighbouring O, wherever the two then lie. A lone N with two holes, or one that is bonded to several O, wasn't searched. A single hole counts as trapped if two atoms have at least 0.45 of its spin in r²SCAN, by Hirshfeld's moments. r²SCAN tends to spread a hole, and to distort the film too little about it. It may find none where a hybrid would, and the hybrids' single points may bind one too weakly. That, or a missed form, would make the correlation energy U too low. A formation energy has the Fermi level at the same method's conduction edge, counts N from ½N₂ and O from ½O₂ at rest, and has Kumagai and Oba's correction for a charge's images. A level (q/q′) is the Fermi level at which those charges' lowest forms tie. Unless they say otherwise, levels are counted from the same method's conduction edge in the perfect cell, with its atoms at rest, so a positive one is in the band. The valence edge is that cell's highest filled level, and a level under it means that the holes would rather be in the band. Two charges' forms may lie at different places, and what is calculated from both then includes the energy of that move. A site that has no such form, as one that traps nothing, has no value. At 30 sites of ten such defects in three compositions, r²SCAN's search was repeated with up to twice the starts and other random shakes. Of their 55 forms, 51 kept their energy within 0.05 eV. The other four differed by 0.3 to 0.5 eV (20 to 35% of r²SCAN's mean gap), two each way, so a search can miss a lower form. In cells four times as large, relaxed again in r²SCAN at the lower cutoff and with no new search, 55 formation energies moved by 0.13 eV, and 39 levels by 0.12 (root mean squares; both about 9% of that gap). Those of charged added O, of two holes and of two trapped electrons moved by up to 0.5. At the same structures, 16 r²SCAN levels differed in VASP by 0.04 eV, and 47 formation energies by 0.08 (root mean squares; 3 and 6% of that gap). From each method's conduction edge, 27 two-electron levels of added O, and of N, F or Cl in an O's place, lay on average 0.60 eV higher in r²SCAN than in the RPA with G₀W₀'s edge, and 0.42 higher in HSE06 (20 and 14% of G₀W₀'s gap). DD-PBE0's and HISS's differed from the RPA's by 2 and 4% of it (root mean squares). No energy or level of this defect in an amorphous film was compared with a measurement, so those and their trends with composition are unchecked. In crystals, the enthalpies of making Zn₃N₂, GaN and InN from their metals' oxides and N₂, with O₂ given off, were compared with measured ones, at 298 K and with r²SCAN's harmonic modes. HSE06's were 8% too low (0.39 eV for each N; a root mean square), which misses our bar of 0.2 eV, DD-PBE0's 8%, r²SCAN's 6% and HISS's 3%. HSE06's changes between metals were off by 22% of the measured changes, within our bar of 50%. In crystalline ZnO, the (0/−1) level's depth under the conduction edge was compared with a measured optical threshold. HSE06's was 45% too shallow (0.95 eV), which misses our bar of 0.3 eV, r²SCAN's 72%, DD-PBE0's 30% and HISS's 27%, though a threshold can overstate a level's depth. There HSE06 puts most of the neutral form's hole on N, as is observed. The level's change between oxides is unchecked. HSE06's gap of amorphous InGaZnO₄ is 21% under measured ones, and DD-PBE0's and HISS's are 8 to 9% over."], "members": [{"member": "cell 1, site 115 (In3)", "r²SCAN": 4.15, "HSE06": 4.34, "DD-PBE0": 4.61, "HISS": 5.18, "HSE06, relaxed": 4.38}, {"member": "cell 1, site 159 (In3)", "r²SCAN": 4.98, "HSE06": 5.04, "DD-PBE0": 5.33, "HISS": 5.78, "HSE06, relaxed": 5.06}, {"member": "cell 2, site 152 (In4)", "r²SCAN": 4.43, "HSE06": 4.44, "DD-PBE0": 4.72, "HISS": 5.1, "HSE06, relaxed": 4.43}, {"member": "cell 2, site 78 (In3)", "r²SCAN": 4.93, "HSE06": 5.06, "DD-PBE0": 5.35, "HISS": 5.79, "HSE06, relaxed": 5.07}, {"member": "cell 3, site 100 (In3)", "r²SCAN": 5.36, "HSE06": 5.46, "DD-PBE0": 5.74, "HISS": 6.14, "HSE06, relaxed": 5.51}, {"member": "cell 3, site 153 (In4)", "r²SCAN": 4.46, "HSE06": 4.51, "DD-PBE0": 4.79, "HISS": 5.17, "HSE06, relaxed": 4.54}, {"member": "cell 4, site 116 (In4)", "r²SCAN": 5.18, "HSE06": 5.21, "DD-PBE0": 5.5, "HISS": 5.89, "HSE06, relaxed": 5.24}, {"member": "cell 4, site 148 (In4)", "note": "Its defect led to a lower form of the cell.", "r²SCAN": 5.49, "HSE06": 5.49, "DD-PBE0": 5.79, "HISS": 6.15, "HSE06, relaxed": 5.56}, {"member": "cell 5, site 153 (In4)", "r²SCAN": 4.4, "HSE06": 4.4, "DD-PBE0": 4.69, "HISS": 5.1, "HSE06, relaxed": 4.47}, {"member": "cell 5, site 174 (In3)", "r²SCAN": 4.05, "HSE06": 4.1, "DD-PBE0": 4.38, "HISS": 4.76, "HSE06, relaxed": 4.17}, {"member": "cell 6, site 162 (In4)", "note": "One of its forms is shallow in r²SCAN.", "r²SCAN": 5.05, "HSE06": 4.93, "DD-PBE0": 5.23, "HISS": 5.5, "HSE06, relaxed": 4.93}, {"member": "cell 6, site 78 (In4)", "r²SCAN": 5.09, "HSE06": 5.2, "DD-PBE0": 5.48, "HISS": 6.03, "HSE06, relaxed": 5.19}, {"member": "cell 7, site 129 (In4)", "r²SCAN": 5.09, "HSE06": 5.1, "DD-PBE0": 5.38, "HISS": 5.72, "HSE06, relaxed": 5.13}, {"member": "cell 7, site 91 (In4)", "r²SCAN": 5.35, "HSE06": 5.35, "DD-PBE0": 5.64, "HISS": 6.04, "HSE06, relaxed": 5.35}], "agreement": {"margin": 0.05, "all methods": {"on_each_member's_sign": {"agree": 14, "disagree": 0}, "on_each_pair's_order": {"agree": 74, "disagree": 7, "too_close_to_tell": 10}}, "HSE06 against r²SCAN": {"on_each_member's_sign": {"agree": 14, "disagree": 0}, "on_each_pair's_order": {"agree": 79, "disagree": 2, "too_close_to_tell": 10}, "mean_difference": 0.0443, "mean_absolute_difference_as_percent_of_the_mean_size": 1.3, "mean_absolute_difference_in_changes_between_members_as_percent_of_their_mean_size": 15.2}, "DD-PBE0 against r²SCAN": {"on_each_member's_sign": {"agree": 14, "disagree": 0}, "on_each_pair's_order": {"agree": 78, "disagree": 2, "too_close_to_tell": 11}, "mean_difference": 0.33, "mean_absolute_difference_as_percent_of_the_mean_size": 6.8, "mean_absolute_difference_in_changes_between_members_as_percent_of_their_mean_size": 14.1}, "HISS against r²SCAN": {"on_each_member's_sign": {"agree": 14, "disagree": 0}, "on_each_pair's_order": {"agree": 74, "disagree": 7, "too_close_to_tell": 10}, "mean_difference": 0.739, "mean_absolute_difference_as_percent_of_the_mean_size": 15.2, "mean_absolute_difference_in_changes_between_members_as_percent_of_their_mean_size": 28.5}, "HSE06, relaxed against r²SCAN": {"on_each_member's_sign": {"agree": 14, "disagree": 0}, "on_each_pair's_order": {"agree": 79, "disagree": 2, "too_close_to_tell": 10}, "mean_difference": 0.0729, "mean_absolute_difference_as_percent_of_the_mean_size": 1.9, "mean_absolute_difference_in_changes_between_members_as_percent_of_their_mean_size": 16.7}}}, {"quantity": "the formation energy at charge 0, in eV", "methods_and_checks": ["Plane-wave PAW DFT in our DFT code, in periodic amorphous cells of about 72 metal atoms that a learned potential quenched and r²SCAN relaxed. r²SCAN found the structures, and the hybrids are single points there. DD-PBE0 has 1/ε∞ of exact exchange, and HISS is a double range-separated hybrid. Each site is an O that was chosen at random, apart from its cell's others. \"HSE06, relaxed\" is no single point, but has each structure converged again in HSE06. At each charge DFT relaxed starting structures about the site. Where a first round of those gave a form of the wanted sort, with an even number of electrons, a learned potential proposed more. The lowest form of that sort was taken, which needn't be the lowest in the cell. Where hops were searched, it then settled, step by step, into any lower minimum that it reaches with its charge kept, either over less than 0.2 eV or, if that minimum is no hop away, by a way no higher than its lowest hop. The film wasn't annealed about it. At −1 it's the ion N³⁻ at the chosen O's site, or within 2.5 Å of it. At 0 that N has one hole, and at +1 it's bonded to a neighbouring O, wherever the two then lie. A lone N with two holes, or one that is bonded to several O, wasn't searched. A single hole counts as trapped if two atoms have at least 0.45 of its spin in r²SCAN, by Hirshfeld's moments. r²SCAN tends to spread a hole, and to distort the film too little about it. It may find none where a hybrid would, and the hybrids' single points may bind one too weakly. That, or a missed form, would make the correlation energy U too low. A formation energy has the Fermi level at the same method's conduction edge, counts N from ½N₂ and O from ½O₂ at rest, and has Kumagai and Oba's correction for a charge's images. A level (q/q′) is the Fermi level at which those charges' lowest forms tie. Unless they say otherwise, levels are counted from the same method's conduction edge in the perfect cell, with its atoms at rest, so a positive one is in the band. The valence edge is that cell's highest filled level, and a level under it means that the holes would rather be in the band. Two charges' forms may lie at different places, and what is calculated from both then includes the energy of that move. A site that has no such form, as one that traps nothing, has no value. At 30 sites of ten such defects in three compositions, r²SCAN's search was repeated with up to twice the starts and other random shakes. Of their 55 forms, 51 kept their energy within 0.05 eV. The other four differed by 0.3 to 0.5 eV (20 to 35% of r²SCAN's mean gap), two each way, so a search can miss a lower form. In cells four times as large, relaxed again in r²SCAN at the lower cutoff and with no new search, 55 formation energies moved by 0.13 eV, and 39 levels by 0.12 (root mean squares; both about 9% of that gap). Those of charged added O, of two holes and of two trapped electrons moved by up to 0.5. At the same structures, 16 r²SCAN levels differed in VASP by 0.04 eV, and 47 formation energies by 0.08 (root mean squares; 3 and 6% of that gap). From each method's conduction edge, 27 two-electron levels of added O, and of N, F or Cl in an O's place, lay on average 0.60 eV higher in r²SCAN than in the RPA with G₀W₀'s edge, and 0.42 higher in HSE06 (20 and 14% of G₀W₀'s gap). DD-PBE0's and HISS's differed from the RPA's by 2 and 4% of it (root mean squares). No energy or level of this defect in an amorphous film was compared with a measurement, so those and their trends with composition are unchecked. In crystals, the enthalpies of making Zn₃N₂, GaN and InN from their metals' oxides and N₂, with O₂ given off, were compared with measured ones, at 298 K and with r²SCAN's harmonic modes. HSE06's were 8% too low (0.39 eV for each N; a root mean square), which misses our bar of 0.2 eV, DD-PBE0's 8%, r²SCAN's 6% and HISS's 3%. HSE06's changes between metals were off by 22% of the measured changes, within our bar of 50%. In crystalline ZnO, the (0/−1) level's depth under the conduction edge was compared with a measured optical threshold. HSE06's was 45% too shallow (0.95 eV), which misses our bar of 0.3 eV, r²SCAN's 72%, DD-PBE0's 30% and HISS's 27%, though a threshold can overstate a level's depth. There HSE06 puts most of the neutral form's hole on N, as is observed. The level's change between oxides is unchecked. HSE06's gap of amorphous InGaZnO₄ is 21% under measured ones, and DD-PBE0's and HISS's are 8 to 9% over."], "members": [{"member": "cell 1, site 115 (In3)", "r²SCAN": 4.53, "HSE06": 4.55, "DD-PBE0": 4.56, "HISS": 4.62, "HSE06, relaxed": 4.55}, {"member": "cell 1, site 159 (In3)", "r²SCAN": 4.54, "HSE06": 4.56, "DD-PBE0": 4.56, "HISS": 4.64, "HSE06, relaxed": 4.57}, {"member": "cell 2, site 152 (In4)", "note": "Its own metals are In3.", "r²SCAN": 4.6, "HSE06": 4.6, "DD-PBE0": 4.61, "HISS": 4.66, "HSE06, relaxed": 4.59}, {"member": "cell 2, site 78 (In3)", "r²SCAN": 4.58, "HSE06": 4.58, "DD-PBE0": 4.59, "HISS": 4.67, "HSE06, relaxed": 4.59}, {"member": "cell 3, site 100 (In3)", "r²SCAN": 4.44, "HSE06": 4.42, "DD-PBE0": 4.43, "HISS": 4.44, "HSE06, relaxed": 4.43}, {"member": "cell 3, site 153 (In4)", "note": "Its own metals are In3.", "r²SCAN": 4.63, "HSE06": 4.68, "DD-PBE0": 4.69, "HISS": 4.81, "HSE06, relaxed": 4.69}, {"member": "cell 4, site 116 (In4)", "r²SCAN": 4.57, "HSE06": 4.6, "DD-PBE0": 4.61, "HISS": 4.68, "HSE06, relaxed": 4.59}, {"member": "cell 4, site 148 (In4)", "note": "Its defect led to a lower form of the cell.", "r²SCAN": 5.04, "HSE06": 5.17, "DD-PBE0": 5.17, "HISS": 5.37, "HSE06, relaxed": 5.16}, {"member": "cell 5, site 153 (In4)", "note": "Its own metals are In3.", "r²SCAN": 4.71, "HSE06": 4.66, "DD-PBE0": 4.67, "HISS": 4.67, "HSE06, relaxed": 4.69}, {"member": "cell 5, site 174 (In3)", "r²SCAN": 4.36, "HSE06": 4.35, "DD-PBE0": 4.36, "HISS": 4.38, "HSE06, relaxed": 4.38}, {"member": "cell 6, site 162 (In4)", "r²SCAN": 4.84, "HSE06": 4.91, "DD-PBE0": 4.92, "HISS": 5.05, "HSE06, relaxed": 4.9}, {"member": "cell 6, site 78 (In4)", "note": "Its own metals are In3.", "r²SCAN": 4.83, "HSE06": 4.88, "DD-PBE0": 4.89, "HISS": 5.02}, {"member": "cell 7, site 129 (In4)", "r²SCAN": 5.1, "HSE06": 5.18, "DD-PBE0": 5.19, "HISS": 5.34, "HSE06, relaxed": 5.17}, {"member": "cell 7, site 91 (In4)", "r²SCAN": 5.04, "HSE06": 5.1, "DD-PBE0": 5.11, "HISS": 5.24, "HSE06, relaxed": 5.09}], "agreement": {"margin": 0.05, "all methods": {"on_each_member's_sign": {"agree": 14, "disagree": 0}, "on_each_pair's_order": {"agree": 69, "disagree": 1, "too_close_to_tell": 21}}, "HSE06 against r²SCAN": {"on_each_member's_sign": {"agree": 14, "disagree": 0}, "on_each_pair's_order": {"agree": 75, "disagree": 0, "too_close_to_tell": 16}, "mean_difference": 0.0307, "mean_absolute_difference_as_percent_of_the_mean_size": 0.9, "mean_absolute_difference_in_changes_between_members_as_percent_of_their_mean_size": 20.0}, "DD-PBE0 against r²SCAN": {"on_each_member's_sign": {"agree": 14, "disagree": 0}, "on_each_pair's_order": {"agree": 75, "disagree": 0, "too_close_to_tell": 16}, "mean_difference": 0.0393, "mean_absolute_difference_as_percent_of_the_mean_size": 1.0, "mean_absolute_difference_in_changes_between_members_as_percent_of_their_mean_size": 19.6}, "HISS against r²SCAN": {"on_each_member's_sign": {"agree": 14, "disagree": 0}, "on_each_pair's_order": {"agree": 70, "disagree": 1, "too_close_to_tell": 20}, "mean_difference": 0.127, "mean_absolute_difference_as_percent_of_the_mean_size": 2.8, "mean_absolute_difference_in_changes_between_members_as_percent_of_their_mean_size": 44.3}, "HSE06, relaxed against r²SCAN": {"on_each_member's_sign": {"agree": 13, "disagree": 0}, "on_each_pair's_order": {"agree": 62, "disagree": 0, "too_close_to_tell": 16}, "mean_difference": 0.0323, "mean_absolute_difference_as_percent_of_the_mean_size": 0.8, "mean_absolute_difference_in_changes_between_members_as_percent_of_their_mean_size": 16.2}}}, {"quantity": "the formation energy at charge −1, in eV", "methods_and_checks": ["Plane-wave PAW DFT in our DFT code, in periodic amorphous cells of about 72 metal atoms that a learned potential quenched and r²SCAN relaxed. r²SCAN found the structures, and the hybrids are single points there. DD-PBE0 has 1/ε∞ of exact exchange, and HISS is a double range-separated hybrid. Each site is an O that was chosen at random, apart from its cell's others. \"HSE06, relaxed\" is no single point, but has each structure converged again in HSE06. At each charge DFT relaxed starting structures about the site. Where a first round of those gave a form of the wanted sort, with an even number of electrons, a learned potential proposed more. The lowest form of that sort was taken, which needn't be the lowest in the cell. Where hops were searched, it then settled, step by step, into any lower minimum that it reaches with its charge kept, either over less than 0.2 eV or, if that minimum is no hop away, by a way no higher than its lowest hop. The film wasn't annealed about it. At −1 it's the ion N³⁻ at the chosen O's site, or within 2.5 Å of it. At 0 that N has one hole, and at +1 it's bonded to a neighbouring O, wherever the two then lie. A lone N with two holes, or one that is bonded to several O, wasn't searched. A single hole counts as trapped if two atoms have at least 0.45 of its spin in r²SCAN, by Hirshfeld's moments. r²SCAN tends to spread a hole, and to distort the film too little about it. It may find none where a hybrid would, and the hybrids' single points may bind one too weakly. That, or a missed form, would make the correlation energy U too low. A formation energy has the Fermi level at the same method's conduction edge, counts N from ½N₂ and O from ½O₂ at rest, and has Kumagai and Oba's correction for a charge's images. A level (q/q′) is the Fermi level at which those charges' lowest forms tie. Unless they say otherwise, levels are counted from the same method's conduction edge in the perfect cell, with its atoms at rest, so a positive one is in the band. The valence edge is that cell's highest filled level, and a level under it means that the holes would rather be in the band. Two charges' forms may lie at different places, and what is calculated from both then includes the energy of that move. A site that has no such form, as one that traps nothing, has no value. At 30 sites of ten such defects in three compositions, r²SCAN's search was repeated with up to twice the starts and other random shakes. Of their 55 forms, 51 kept their energy within 0.05 eV. The other four differed by 0.3 to 0.5 eV (20 to 35% of r²SCAN's mean gap), two each way, so a search can miss a lower form. In cells four times as large, relaxed again in r²SCAN at the lower cutoff and with no new search, 55 formation energies moved by 0.13 eV, and 39 levels by 0.12 (root mean squares; both about 9% of that gap). Those of charged added O, of two holes and of two trapped electrons moved by up to 0.5. At the same structures, 16 r²SCAN levels differed in VASP by 0.04 eV, and 47 formation energies by 0.08 (root mean squares; 3 and 6% of that gap). From each method's conduction edge, 27 two-electron levels of added O, and of N, F or Cl in an O's place, lay on average 0.60 eV higher in r²SCAN than in the RPA with G₀W₀'s edge, and 0.42 higher in HSE06 (20 and 14% of G₀W₀'s gap). DD-PBE0's and HISS's differed from the RPA's by 2 and 4% of it (root mean squares). No energy or level of this defect in an amorphous film was compared with a measurement, so those and their trends with composition are unchecked. In crystals, the enthalpies of making Zn₃N₂, GaN and InN from their metals' oxides and N₂, with O₂ given off, were compared with measured ones, at 298 K and with r²SCAN's harmonic modes. HSE06's were 8% too low (0.39 eV for each N; a root mean square), which misses our bar of 0.2 eV, DD-PBE0's 8%, r²SCAN's 6% and HISS's 3%. HSE06's changes between metals were off by 22% of the measured changes, within our bar of 50%. In crystalline ZnO, the (0/−1) level's depth under the conduction edge was compared with a measured optical threshold. HSE06's was 45% too shallow (0.95 eV), which misses our bar of 0.3 eV, r²SCAN's 72%, DD-PBE0's 30% and HISS's 27%, though a threshold can overstate a level's depth. There HSE06 puts most of the neutral form's hole on N, as is observed. The level's change between oxides is unchecked. HSE06's gap of amorphous InGaZnO₄ is 21% under measured ones, and DD-PBE0's and HISS's are 8 to 9% over."], "members": [{"member": "cell 1, site 115 (In3)", "note": "Its own metals are In4. ", "r²SCAN": 4.37, "HSE06": 4.17, "DD-PBE0": 3.91, "HISS": 3.98, "HSE06, relaxed": 4.14}, {"member": "cell 1, site 159 (In3)", "note": "One of its forms is shallow in r²SCAN.", "r²SCAN": 4.8, "HSE06": 4.68, "DD-PBE0": 4.41, "HISS": 4.58, "HSE06, relaxed": 4.65}, {"member": "cell 2, site 152 (In4)", "r²SCAN": 4.43, "HSE06": 4.17, "DD-PBE0": 3.91, "HISS": 3.92, "HSE06, relaxed": 4.13}, {"member": "cell 2, site 78 (In3)", "note": "Its own metals are In4.", "r²SCAN": 4.97, "HSE06": 4.65, "DD-PBE0": 4.39, "HISS": 4.43, "HSE06, relaxed": 4.59}, {"member": "cell 3, site 100 (In3)", "note": "One of its forms is shallow in r²SCAN.", "r²SCAN": 4.89, "HSE06": 4.76, "DD-PBE0": 4.5, "HISS": 4.63, "HSE06, relaxed": 4.71}, {"member": "cell 3, site 153 (In4)", "r²SCAN": 4.57, "HSE06": 4.32, "DD-PBE0": 4.06, "HISS": 4.1, "HSE06, relaxed": 4.28}, {"member": "cell 4, site 116 (In4)", "r²SCAN": 4.37, "HSE06": 4.1, "DD-PBE0": 3.83, "HISS": 3.83, "HSE06, relaxed": 4.04}, {"member": "cell 4, site 148 (In4)", "note": "Its defect led to a lower form of the cell.", "r²SCAN": 4.71, "HSE06": 4.45, "DD-PBE0": 4.18, "HISS": 4.22, "HSE06, relaxed": 4.4}, {"member": "cell 5, site 153 (In4)", "note": "One of its forms is shallow in r²SCAN.", "r²SCAN": 4.99, "HSE06": 4.8, "DD-PBE0": 4.54, "HISS": 4.67, "HSE06, relaxed": 4.72}, {"member": "cell 5, site 174 (In3)", "note": "Its own metals are In4.", "r²SCAN": 4.54, "HSE06": 4.39, "DD-PBE0": 4.13, "HISS": 4.29}, {"member": "cell 6, site 162 (In4)", "r²SCAN": 4.5, "HSE06": 4.25, "DD-PBE0": 3.99, "HISS": 4.03, "HSE06, relaxed": 4.23}, {"member": "cell 6, site 78 (In4)", "r²SCAN": 4.47, "HSE06": 4.24, "DD-PBE0": 3.97, "HISS": 4.03, "HSE06, relaxed": 4.19}, {"member": "cell 7, site 129 (In4)", "r²SCAN": 4.74, "HSE06": 4.47, "DD-PBE0": 4.21, "HISS": 4.22, "HSE06, relaxed": 4.43}, {"member": "cell 7, site 91 (In4)", "r²SCAN": 4.32, "HSE06": 4.07, "DD-PBE0": 3.8, "HISS": 3.87, "HSE06, relaxed": 4.0}], "agreement": {"margin": 0.05, "all methods": {"on_each_member's_sign": {"agree": 14, "disagree": 0}, "on_each_pair's_order": {"agree": 71, "disagree": 5, "too_close_to_tell": 15}}, "HSE06 against r²SCAN": {"on_each_member's_sign": {"agree": 14, "disagree": 0}, "on_each_pair's_order": {"agree": 78, "disagree": 1, "too_close_to_tell": 12}, "mean_difference": -0.225, "mean_absolute_difference_as_percent_of_the_mean_size": 4.9, "mean_absolute_difference_in_changes_between_members_as_percent_of_their_mean_size": 24.7}, "DD-PBE0 against r²SCAN": {"on_each_member's_sign": {"agree": 14, "disagree": 0}, "on_each_pair's_order": {"agree": 77, "disagree": 1, "too_close_to_tell": 13}, "mean_difference": -0.489, "mean_absolute_difference_as_percent_of_the_mean_size": 10.6, "mean_absolute_difference_in_changes_between_members_as_percent_of_their_mean_size": 24.9}, "HISS against r²SCAN": {"on_each_member's_sign": {"agree": 14, "disagree": 0}, "on_each_pair's_order": {"agree": 72, "disagree": 5, "too_close_to_tell": 14}, "mean_difference": -0.419, "mean_absolute_difference_as_percent_of_the_mean_size": 9.1, "mean_absolute_difference_in_changes_between_members_as_percent_of_their_mean_size": 47.3}, "HSE06, relaxed against r²SCAN": {"on_each_member's_sign": {"agree": 13, "disagree": 0}, "on_each_pair's_order": {"agree": 65, "disagree": 2, "too_close_to_tell": 11}, "mean_difference": -0.278, "mean_absolute_difference_as_percent_of_the_mean_size": 6.0, "mean_absolute_difference_in_changes_between_members_as_percent_of_their_mean_size": 24.7}}}, {"quantity": "the energy of filling the same site's vacancy from ½N₂, from charge 0 to −1, with electrons at the conduction edge, in eV", "methods_and_checks": ["Plane-wave PAW DFT in our DFT code, in periodic amorphous cells of about 72 metal atoms that a learned potential quenched and r²SCAN relaxed. r²SCAN found the structures, and the hybrids are single points there. DD-PBE0 has 1/ε∞ of exact exchange, and HISS is a double range-separated hybrid. Each site is an O that was chosen at random, apart from its cell's others. \"HSE06, relaxed\" is no single point, but has each structure converged again in HSE06. At each charge DFT relaxed starting structures about the site. Where a first round of those gave a form of the wanted sort, with an even number of electrons, a learned potential proposed more. The lowest form of that sort was taken, which needn't be the lowest in the cell. Where hops were searched, it then settled, step by step, into any lower minimum that it reaches with its charge kept, either over less than 0.2 eV or, if that minimum is no hop away, by a way no higher than its lowest hop. The film wasn't annealed about it. At −1 it's the ion N³⁻ at the chosen O's site, or within 2.5 Å of it. At 0 that N has one hole, and at +1 it's bonded to a neighbouring O, wherever the two then lie. A lone N with two holes, or one that is bonded to several O, wasn't searched. A single hole counts as trapped if two atoms have at least 0.45 of its spin in r²SCAN, by Hirshfeld's moments. r²SCAN tends to spread a hole, and to distort the film too little about it. It may find none where a hybrid would, and the hybrids' single points may bind one too weakly. That, or a missed form, would make the correlation energy U too low. A formation energy has the Fermi level at the same method's conduction edge, counts N from ½N₂ and O from ½O₂ at rest, and has Kumagai and Oba's correction for a charge's images. A level (q/q′) is the Fermi level at which those charges' lowest forms tie. Unless they say otherwise, levels are counted from the same method's conduction edge in the perfect cell, with its atoms at rest, so a positive one is in the band. The valence edge is that cell's highest filled level, and a level under it means that the holes would rather be in the band. Two charges' forms may lie at different places, and what is calculated from both then includes the energy of that move. A site that has no such form, as one that traps nothing, has no value. At 30 sites of ten such defects in three compositions, r²SCAN's search was repeated with up to twice the starts and other random shakes. Of their 55 forms, 51 kept their energy within 0.05 eV. The other four differed by 0.3 to 0.5 eV (20 to 35% of r²SCAN's mean gap), two each way, so a search can miss a lower form. In cells four times as large, relaxed again in r²SCAN at the lower cutoff and with no new search, 55 formation energies moved by 0.13 eV, and 39 levels by 0.12 (root mean squares; both about 9% of that gap). Those of charged added O, of two holes and of two trapped electrons moved by up to 0.5. At the same structures, 16 r²SCAN levels differed in VASP by 0.04 eV, and 47 formation energies by 0.08 (root mean squares; 3 and 6% of that gap). From each method's conduction edge, 27 two-electron levels of added O, and of N, F or Cl in an O's place, lay on average 0.60 eV higher in r²SCAN than in the RPA with G₀W₀'s edge, and 0.42 higher in HSE06 (20 and 14% of G₀W₀'s gap). DD-PBE0's and HISS's differed from the RPA's by 2 and 4% of it (root mean squares). No energy or level of this defect in an amorphous film was compared with a measurement, so those and their trends with composition are unchecked. In crystals, the enthalpies of making Zn₃N₂, GaN and InN from their metals' oxides and N₂, with O₂ given off, were compared with measured ones, at 298 K and with r²SCAN's harmonic modes. HSE06's were 8% too low (0.39 eV for each N; a root mean square), which misses our bar of 0.2 eV, DD-PBE0's 8%, r²SCAN's 6% and HISS's 3%. HSE06's changes between metals were off by 22% of the measured changes, within our bar of 50%. In crystalline ZnO, the (0/−1) level's depth under the conduction edge was compared with a measured optical threshold. HSE06's was 45% too shallow (0.95 eV), which misses our bar of 0.3 eV, r²SCAN's 72%, DD-PBE0's 30% and HISS's 27%, though a threshold can overstate a level's depth. There HSE06 puts most of the neutral form's hole on N, as is observed. The level's change between oxides is unchecked. HSE06's gap of amorphous InGaZnO₄ is 21% under measured ones, and DD-PBE0's and HISS's are 8 to 9% over."], "members": [{"member": "cell 1, site 159 (In3)", "note": "The bare vacancy is shallow in r²SCAN.", "r²SCAN": 1.57, "HSE06": 1.59, "DD-PBE0": 1.31, "HISS": 0.98}, {"member": "cell 2, site 152 (In4)", "note": "The bare vacancy is shallow in r²SCAN.", "r²SCAN": 1.11, "HSE06": 1.09, "DD-PBE0": 0.81, "HISS": 0.34, "HSE06, relaxed": 1.07}, {"member": "cell 2, site 78 (In3)", "note": "The bare vacancy is shallow in r²SCAN.", "r²SCAN": 1.61, "HSE06": 1.53, "DD-PBE0": 1.25, "HISS": 0.83, "HSE06, relaxed": 1.47}, {"member": "cell 3, site 100 (In3)", "note": "The bare vacancy is shallow in r²SCAN.", "r²SCAN": 1.17, "HSE06": 1.31, "DD-PBE0": 1.03, "HISS": 0.82, "HSE06, relaxed": 1.27}, {"member": "cell 4, site 116 (In4)", "r²SCAN": 0.67, "HSE06": 0.92, "DD-PBE0": 0.64, "HISS": 0.49, "HSE06, relaxed": 0.9}, {"member": "cell 6, site 162 (In4)", "note": "The bare vacancy is shallow in r²SCAN.", "r²SCAN": 1.2, "HSE06": 1.16, "DD-PBE0": 0.88, "HISS": 0.44}, {"member": "cell 6, site 78 (In4)", "r²SCAN": 0.91, "HSE06": 0.94, "DD-PBE0": 0.67, "HISS": 0.25, "HSE06, relaxed": 0.91}, {"member": "cell 7, site 129 (In4)", "note": "The bare vacancy is shallow in r²SCAN.", "r²SCAN": 1.27, "HSE06": 1.25, "DD-PBE0": 0.98, "HISS": 0.54, "HSE06, relaxed": 1.21}, {"member": "cell 7, site 91 (In4)", "note": "The bare vacancy is shallow in r²SCAN.", "r²SCAN": 0.55, "HSE06": 0.4, "DD-PBE0": 0.13, "HISS": -0.43, "HSE06, relaxed": 0.37}], "agreement": {"margin": 0.05, "all methods": {"on_each_member's_sign": {"agree": 8, "disagree": 1}, "on_each_pair's_order": {"agree": 28, "disagree": 3, "too_close_to_tell": 5}}, "HSE06 against r²SCAN": {"on_each_member's_sign": {"agree": 9, "disagree": 0}, "on_each_pair's_order": {"agree": 32, "disagree": 1, "too_close_to_tell": 3}, "mean_difference": 0.0144, "mean_absolute_difference_as_percent_of_the_mean_size": 7.5, "mean_absolute_difference_in_changes_between_members_as_percent_of_their_mean_size": 31.5}, "DD-PBE0 against r²SCAN": {"on_each_member's_sign": {"agree": 9, "disagree": 0}, "on_each_pair's_order": {"agree": 32, "disagree": 0, "too_close_to_tell": 4}, "mean_difference": -0.262, "mean_absolute_difference_as_percent_of_the_mean_size": 23.5, "mean_absolute_difference_in_changes_between_members_as_percent_of_their_mean_size": 31.2}, "HISS against r²SCAN": {"on_each_member's_sign": {"agree": 8, "disagree": 1}, "on_each_pair's_order": {"agree": 28, "disagree": 3, "too_close_to_tell": 5}, "mean_difference": -0.644, "mean_absolute_difference_as_percent_of_the_mean_size": 57.7, "mean_absolute_difference_in_changes_between_members_as_percent_of_their_mean_size": 63.9}, "HSE06, relaxed against r²SCAN": {"on_each_member's_sign": {"agree": 7, "disagree": 0}, "on_each_pair's_order": {"agree": 19, "disagree": 1, "too_close_to_tell": 1}, "mean_difference": -0.0129, "mean_absolute_difference_as_percent_of_the_mean_size": 10.3, "mean_absolute_difference_in_changes_between_members_as_percent_of_their_mean_size": 38.1}}}, {"quantity": "the energy of filling the same site's vacancy from ½N₂, from charge +2 to −1, with electrons at the conduction edge, in eV", "methods_and_checks": ["Plane-wave PAW DFT in our DFT code, in periodic amorphous cells of about 72 metal atoms that a learned potential quenched and r²SCAN relaxed. r²SCAN found the structures, and the hybrids are single points there. DD-PBE0 has 1/ε∞ of exact exchange, and HISS is a double range-separated hybrid. Each site is an O that was chosen at random, apart from its cell's others. \"HSE06, relaxed\" is no single point, but has each structure converged again in HSE06. At each charge DFT relaxed starting structures about the site. Where a first round of those gave a form of the wanted sort, with an even number of electrons, a learned potential proposed more. The lowest form of that sort was taken, which needn't be the lowest in the cell. Where hops were searched, it then settled, step by step, into any lower minimum that it reaches with its charge kept, either over less than 0.2 eV or, if that minimum is no hop away, by a way no higher than its lowest hop. The film wasn't annealed about it. At −1 it's the ion N³⁻ at the chosen O's site, or within 2.5 Å of it. At 0 that N has one hole, and at +1 it's bonded to a neighbouring O, wherever the two then lie. A lone N with two holes, or one that is bonded to several O, wasn't searched. A single hole counts as trapped if two atoms have at least 0.45 of its spin in r²SCAN, by Hirshfeld's moments. r²SCAN tends to spread a hole, and to distort the film too little about it. It may find none where a hybrid would, and the hybrids' single points may bind one too weakly. That, or a missed form, would make the correlation energy U too low. A formation energy has the Fermi level at the same method's conduction edge, counts N from ½N₂ and O from ½O₂ at rest, and has Kumagai and Oba's correction for a charge's images. A level (q/q′) is the Fermi level at which those charges' lowest forms tie. Unless they say otherwise, levels are counted from the same method's conduction edge in the perfect cell, with its atoms at rest, so a positive one is in the band. The valence edge is that cell's highest filled level, and a level under it means that the holes would rather be in the band. Two charges' forms may lie at different places, and what is calculated from both then includes the energy of that move. A site that has no such form, as one that traps nothing, has no value. At 30 sites of ten such defects in three compositions, r²SCAN's search was repeated with up to twice the starts and other random shakes. Of their 55 forms, 51 kept their energy within 0.05 eV. The other four differed by 0.3 to 0.5 eV (20 to 35% of r²SCAN's mean gap), two each way, so a search can miss a lower form. In cells four times as large, relaxed again in r²SCAN at the lower cutoff and with no new search, 55 formation energies moved by 0.13 eV, and 39 levels by 0.12 (root mean squares; both about 9% of that gap). Those of charged added O, of two holes and of two trapped electrons moved by up to 0.5. At the same structures, 16 r²SCAN levels differed in VASP by 0.04 eV, and 47 formation energies by 0.08 (root mean squares; 3 and 6% of that gap). From each method's conduction edge, 27 two-electron levels of added O, and of N, F or Cl in an O's place, lay on average 0.60 eV higher in r²SCAN than in the RPA with G₀W₀'s edge, and 0.42 higher in HSE06 (20 and 14% of G₀W₀'s gap). DD-PBE0's and HISS's differed from the RPA's by 2 and 4% of it (root mean squares). No energy or level of this defect in an amorphous film was compared with a measurement, so those and their trends with composition are unchecked. In crystals, the enthalpies of making Zn₃N₂, GaN and InN from their metals' oxides and N₂, with O₂ given off, were compared with measured ones, at 298 K and with r²SCAN's harmonic modes. HSE06's were 8% too low (0.39 eV for each N; a root mean square), which misses our bar of 0.2 eV, DD-PBE0's 8%, r²SCAN's 6% and HISS's 3%. HSE06's changes between metals were off by 22% of the measured changes, within our bar of 50%. In crystalline ZnO, the (0/−1) level's depth under the conduction edge was compared with a measured optical threshold. HSE06's was 45% too shallow (0.95 eV), which misses our bar of 0.3 eV, r²SCAN's 72%, DD-PBE0's 30% and HISS's 27%, though a threshold can overstate a level's depth. There HSE06 puts most of the neutral form's hole on N, as is observed. The level's change between oxides is unchecked. HSE06's gap of amorphous InGaZnO₄ is 21% under measured ones, and DD-PBE0's and HISS's are 8 to 9% over."], "members": [{"member": "cell 1, site 159 (In3)", "r²SCAN": 2.76, "HSE06": 2.73, "DD-PBE0": 1.89, "HISS": 1.6, "HSE06, relaxed": 2.63}, {"member": "cell 2, site 152 (In4)", "r²SCAN": 2.2, "HSE06": 1.88, "DD-PBE0": 1.05, "HISS": 0.52, "HSE06, relaxed": 1.8}, {"member": "cell 2, site 78 (In3)", "r²SCAN": 2.97, "HSE06": 2.61, "DD-PBE0": 1.79, "HISS": 1.32, "HSE06, relaxed": 2.48}, {"member": "cell 3, site 100 (In3)", "r²SCAN": 2.28, "HSE06": 2.17, "DD-PBE0": 1.34, "HISS": 1.06, "HSE06, relaxed": 2.07}, {"member": "cell 3, site 153 (In4)", "r²SCAN": 2.95, "HSE06": 2.56, "DD-PBE0": 1.74, "HISS": 1.19, "HSE06, relaxed": 2.45}, {"member": "cell 4, site 116 (In4)", "r²SCAN": 1.39, "HSE06": 1.43, "DD-PBE0": 0.58, "HISS": 0.31}, {"member": "cell 5, site 153 (In4)", "r²SCAN": 3.79, "HSE06": 3.61, "DD-PBE0": 2.78, "HISS": 2.41, "HSE06, relaxed": 3.4}, {"member": "cell 5, site 174 (In3)", "r²SCAN": 3.31, "HSE06": 3.22, "DD-PBE0": 2.39, "HISS": 2.13}, {"member": "cell 6, site 78 (In4)", "r²SCAN": 1.64, "HSE06": 1.4, "DD-PBE0": 0.57, "HISS": 0.04, "HSE06, relaxed": 1.32}, {"member": "cell 7, site 129 (In4)", "r²SCAN": 2.13, "HSE06": 1.85, "DD-PBE0": 1.02, "HISS": 0.52, "HSE06, relaxed": 1.74}, {"member": "cell 7, site 91 (In4)", "r²SCAN": 1.49, "HSE06": 1.11, "DD-PBE0": 0.28, "HISS": -0.25, "HSE06, relaxed": 0.98}], "agreement": {"margin": 0.05, "all methods": {"on_each_member's_sign": {"agree": 9, "disagree": 1, "too_close_to_tell": 1}, "on_each_pair's_order": {"agree": 49, "disagree": 4, "too_close_to_tell": 2}}, "HSE06 against r²SCAN": {"on_each_member's_sign": {"agree": 11, "disagree": 0}, "on_each_pair's_order": {"agree": 49, "disagree": 3, "too_close_to_tell": 3}, "mean_difference": -0.213, "mean_absolute_difference_as_percent_of_the_mean_size": 9.0, "mean_absolute_difference_in_changes_between_members_as_percent_of_their_mean_size": 19.2}, "DD-PBE0 against r²SCAN": {"on_each_member's_sign": {"agree": 11, "disagree": 0}, "on_each_pair's_order": {"agree": 49, "disagree": 3, "too_close_to_tell": 3}, "mean_difference": -1.04, "mean_absolute_difference_as_percent_of_the_mean_size": 42.7, "mean_absolute_difference_in_changes_between_members_as_percent_of_their_mean_size": 18.3}, "HISS against r²SCAN": {"on_each_member's_sign": {"agree": 9, "disagree": 1, "too_close_to_tell": 1}, "on_each_pair's_order": {"agree": 49, "disagree": 4, "too_close_to_tell": 2}, "mean_difference": -1.46, "mean_absolute_difference_as_percent_of_the_mean_size": 59.7, "mean_absolute_difference_in_changes_between_members_as_percent_of_their_mean_size": 32.6}, "HSE06, relaxed against r²SCAN": {"on_each_member's_sign": {"agree": 9, "disagree": 0}, "on_each_pair's_order": {"agree": 33, "disagree": 2, "too_close_to_tell": 1}, "mean_difference": -0.371, "mean_absolute_difference_as_percent_of_the_mean_size": 15.0, "mean_absolute_difference_in_changes_between_members_as_percent_of_their_mean_size": 17.8}}}]}